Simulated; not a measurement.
{"material": "Sb in W at 400 K", "family": "solutes at the grain boundaries of liners, plugs and other chip metals", "design": {"metal": "W", "solute": "Sb", "kelvin": 400}, "subject": "A solute's segregation to high-angle grain boundaries of a metal", "method": "The DFT code: r²SCAN with PAW at 420 eV and Gaussian smearing of 0.2 eV, extrapolated to none, with spin where the host is Co, and a starting spin on solutes that may keep one. One solute lies in a crystal of 96 to 128 atoms, or at one of three high-angle boundaries in a periodic bicrystal of 80 to 112. The learned potential PET-OMat (or PET-MAD, for Ti, and for O and F in Co, Mo and W) picks up to four sites at each, and DFT relaxes them. The boundaries' widths, the harmonic vibrations and the thermal expansion come from such a potential. White and Coghlan's isotherm combines the sites. Each energy is corrected, from DFT's stress, for the strain that the cell would release if the grain could swell or the boundary widen. The boundary's stiffness is the potential's.", "check_against_measurements": {"summary": "No usable free energy of one solute was found measured in any of these metals, so the checks are on others. On fourteen pairs in Cu, Ni, Al, Pt and Nb, the change between two solutes was 0.28 eV off, against 0.46 for predicting no change, and on ten in Fe it was 0.55 against 0.35, mostly since P and S were 1.1 and 0.7 eV too strong, with nearly every large change in the right direction. The measured values were about 0.6 of ours, so the error grows with the strength. Four pairs in hcp metals were checked, which is too few for a verdict. Ca and Y in Mg (−0.37 and −0.25 eV) were near the −0.32 and −0.27 that we derived from single boundaries' profiles (Mouhib 2024, whose own value from the peak is about −0.16, and Robson 2016). Co and Cr in Zr were too strong by 1.2 and 0.5 eV, against tracer diffusion's −0.07 and 0 (Corvalán Moya 2007), and the cause is unchecked. In an as-grown Ru film, which needn't be at equilibrium, one impurity that segregates in our calculation wasn't enriched at the boundaries (Wang and co-workers). Nothing checks the deepest site or the added volume, and the clean boundaries' energies, which the reports print, failed a check against hot metals, by threefold in W and Mo.", "properties": {"free energy of segregation to the boundaries": {"bar": "unchecked", "least_change_taken_as_resolved": "0.7 eV"}}, "failed": {"a clean boundary's energy": "an error in a change of 0.60 in the logarithm, against a bar of 0.30 and 0.50 for predicting no change"}}, "limits": "Three ordered boundaries stand for a polycrystal's. The sites fill independently, so solutes neither attract nor repel one another, beyond their own images 5 to 10 Å away. Whether the solute would dissolve or precipitate isn't tested. A site is set aside if the boundary rebuilds around it and stays so without the solute. In the small cell one grain can slide about 1 Å towards a solute. Such sites are kept, and their number is rough. A solute with no preference comes out near −0.05 eV, since the sites that are counted can make several monolayers. The boundaries in Ti, hcp Co and Au include twins or other boundaries of low energy, since some that are more general rebuild in the potential. r²SCAN in the DFT code gives hcp Co a fault of −75 mJ/m², against a measured 27 (Korner 1983), and magnetises Pd, which is held nonmagnetic here. The causes are unchecked. A solute with spin starts from one state in each cell, and no lower one is sought. In test cells of non-magnetic metals, of which only Cu's had a grain boundary, other starts lowered none by more than 0.13 eV, except Co in Au (0.7 eV). At the twist boundaries of Ti and hcp Co, the k-mesh lacks some of the cell's symmetry along its long axis, which the DFT code may warn of. The effect wasn't measured.", "values": [{"property": "volume that one dissolved atom adds", "value": 3.407, "unit": "Å³"}, {"property": "free energy of segregation to the boundaries", "value": -1.827, "unit": "eV"}, {"property": "segregation energy at the deepest site that was calculated", "value": -2.269, "unit": "eV"}], "free_energy_of_segregation_eV_by_kelvin": {"400": -1.827, "500": -1.822, "600": -1.806, "700": -1.784, "800": -1.757, "900": -1.727}, "report": "W is bcc here, with a = 3.169 Å and a bulk modulus of 320 GPa.\nIn the grain, Sb (in place of one W, 14 neighbours at 2.80–3.17 Å and the next at 4.49) changes the volume by +3.41 Å³, or +21% of one W atom's. The learned potential PET-OMat relaxed that cell, and r²SCAN relaxed it further.\nThe energy to move one Sb from the grain to each site, without vibrations, so that a negative one attracts it. The learned potential PET-OMat picked and first relaxed these sites, and r²SCAN in the DFT code relaxed them further wherever its forces asked for that. A site's number names a place in that clean boundary, and is the same for every solute in this metal. Its count can take in other sites that are nearly alike.\n  Σ3(111) tilt, clean 2.58 J/m² at 0 K:\n    -1.83 eV, counted as 5.7 sites/nm² (in place of one W, 0.0 Å from site 3, 14 neighbours at 2.92–3.31 Å and the next at 4.48)\n    -1.28 eV, counted as 11.5 sites/nm² (in place of one W, 0.2 Å from site 2, 13 neighbours at 2.73–3.33 Å and the next at 3.81)\n    -0.96 eV, counted as 11.5 sites/nm² (in place of one W, 0.0 Å from site 1, with like sites only 2.49 Å apart, 11 neighbours at 2.54–3.05 Å and the next at 4.20)\n  Σ5(310) tilt, clean 2.38 J/m² at 0 K:\n    -1.34 eV, counted as 6.3 sites/nm² (in place of one W, 0.2 Å from site 2, 14 neighbours at 2.70–3.44 Å and the next at 4.14)\n    -1.26 eV, counted as 12.6 sites/nm² (in place of one W, 0.1 Å from site 1, with like sites only 2.57 Å apart, 13 neighbours at 2.61–3.57 Å and the next at 4.05)\n    -0.61 eV, counted as 12.6 sites/nm² (in place of one W, 0.1 Å from site 3, 13 neighbours at 2.73–3.24 Å and the next at 4.03)\n  Σ5(210) tilt, clean 2.93 J/m² at 0 K:\n    -2.27 eV, counted as 4.5 sites/nm² (in place of one W, 0.0 Å from site 1, 12 neighbours at 2.63–3.40 Å and the next at 3.93)\n    -2.19 eV, counted as 4.5 sites/nm² (in place of one W, 0.1 Å from site 4, 12 neighbours at 2.63–3.34 Å and the next at 3.99)\n    Sites set aside, since the metal stayed rebuilt in the potential once the solute was gone: 3.\nTo the three boundaries together, at 400 K and a quarter of a monolayer, the free energy of segregation is -1.83 eV. It would be -1.82 without the vibrations and thermal expansion, which are the learned potential's, on the structures that it relaxed.", "cells": [{"cell": "clean grain", "k_mesh": [6, 6, 6], "energy_eV": -1330853.9643856292, "stress_GPa": [[0.0317, 0.0, -0.0], [0.0, 0.0317, 0.0], [-0.0, 0.0, 0.0317]], "total_site_moment_bohr_magnetons": 0.0, "start_made_by": "the ideal lattice", "start_angstrom": {"symbols": ["W", "W", "W", "W", "W", "W", "W", "W", "W", "W", "W", "W", "W", "W", "W", "W", "W", "W", "W", "W", "W", "W", "W", "W", "W", "W", "W", "W", "W", "W", "W", "W", "W", "W", "W", "W", "W", "W", "W", "W", "W", "W", "W", "W", "W", "W", "W", "W", "W", "W", "W", "W", "W", "W", "W", "W", "W", "W", "W", "W", "W", "W", "W", "W", "W", "W", "W", "W", "W", "W", "W", "W", "W", "W", "W", "W", "W", "W", "W", "W", "W", "W", "W", "W", "W", "W", "W", "W", "W", "W", "W", "W", "W", "W", "W", "W", "W", "W", "W", "W", "W", "W", "W", "W", "W", "W", "W", "W", "W", "W", "W", "W", "W", "W", "W", "W", "W", "W", "W", "W", "W", "W", "W", "W", "W", "W", "W", "W"], "cell": [[12.6752, 0.0, 0.0], [0.0, 12.6752, 0.0], [0.0, 0.0, 12.6752]], "positions": [[0.0, 0.0, 0.0], [1.5844, 1.5844, 1.5844], [0.0, 0.0, 3.1688], [1.5844, 1.5844, 4.7532], [0.0, 0.0, 6.3376], [1.5844, 1.5844, 7.922], [0.0, 0.0, 9.5064], [1.5844, 1.5844, 11.0908], [0.0, 3.1688, 0.0], [1.5844, 4.7532, 1.5844], [0.0, 3.1688, 3.1688], [1.5844, 4.7532, 4.7532], [0.0, 3.1688, 6.3376], [1.5844, 4.7532, 7.922], [0.0, 3.1688, 9.5064], [1.5844, 4.7532, 11.0908], [0.0, 6.3376, 0.0], [1.5844, 7.922, 1.5844], [0.0, 6.3376, 3.1688], [1.5844, 7.922, 4.7532], [0.0, 6.3376, 6.3376], [1.5844, 7.922, 7.922], [0.0, 6.3376, 9.5064], [1.5844, 7.922, 11.0908], [0.0, 9.5064, 0.0], [1.5844, 11.0908, 1.5844], [0.0, 9.5064, 3.1688], [1.5844, 11.0908, 4.7532], [0.0, 9.5064, 6.3376], [1.5844, 11.0908, 7.922], [0.0, 9.5064, 9.5064], [1.5844, 11.0908, 11.0908], [3.1688, 0.0, 0.0], [4.7532, 1.5844, 1.5844], [3.1688, 0.0, 3.1688], [4.7532, 1.5844, 4.7532], [3.1688, 0.0, 6.3376], [4.7532, 1.5844, 7.922], [3.1688, 0.0, 9.5064], [4.7532, 1.5844, 11.0908], [3.1688, 3.1688, 0.0], [4.7532, 4.7532, 1.5844], [3.1688, 3.1688, 3.1688], [4.7532, 4.7532, 4.7532], [3.1688, 3.1688, 6.3376], [4.7532, 4.7532, 7.922], [3.1688, 3.1688, 9.5064], [4.7532, 4.7532, 11.0908], [3.1688, 6.3376, 0.0], [4.7532, 7.922, 1.5844], [3.1688, 6.3376, 3.1688], [4.7532, 7.922, 4.7532], [3.1688, 6.3376, 6.3376], [4.7532, 7.922, 7.922], [3.1688, 6.3376, 9.5064], [4.7532, 7.922, 11.0908], [3.1688, 9.5064, 0.0], [4.7532, 11.0908, 1.5844], [3.1688, 9.5064, 3.1688], [4.7532, 11.0908, 4.7532], [3.1688, 9.5064, 6.3376], [4.7532, 11.0908, 7.922], [3.1688, 9.5064, 9.5064], [4.7532, 11.0908, 11.0908], [6.3376, 0.0, 0.0], [7.922, 1.5844, 1.5844], [6.3376, 0.0, 3.1688], [7.922, 1.5844, 4.7532], [6.3376, 0.0, 6.3376], [7.922, 1.5844, 7.922], [6.3376, 0.0, 9.5064], [7.922, 1.5844, 11.0908], [6.3376, 3.1688, 0.0], [7.922, 4.7532, 1.5844], [6.3376, 3.1688, 3.1688], [7.922, 4.7532, 4.7532], [6.3376, 3.1688, 6.3376], [7.922, 4.7532, 7.922], [6.3376, 3.1688, 9.5064], [7.922, 4.7532, 11.0908], [6.3376, 6.3376, 0.0], [7.922, 7.922, 1.5844], [6.3376, 6.3376, 3.1688], [7.922, 7.922, 4.7532], [6.3376, 6.3376, 6.3376], [7.922, 7.922, 7.922], [6.3376, 6.3376, 9.5064], [7.922, 7.922, 11.0908], [6.3376, 9.5064, 0.0], [7.922, 11.0908, 1.5844], [6.3376, 9.5064, 3.1688], [7.922, 11.0908, 4.7532], [6.3376, 9.5064, 6.3376], [7.922, 11.0908, 7.922], [6.3376, 9.5064, 9.5064], [7.922, 11.0908, 11.0908], [9.5064, 0.0, 0.0], [11.0908, 1.5844, 1.5844], [9.5064, 0.0, 3.1688], [11.0908, 1.5844, 4.7532], [9.5064, 0.0, 6.3376], [11.0908, 1.5844, 7.922], [9.5064, 0.0, 9.5064], [11.0908, 1.5844, 11.0908], [9.5064, 3.1688, 0.0], [11.0908, 4.7532, 1.5844], [9.5064, 3.1688, 3.1688], [11.0908, 4.7532, 4.7532], [9.5064, 3.1688, 6.3376], [11.0908, 4.7532, 7.922], [9.5064, 3.1688, 9.5064], [11.0908, 4.7532, 11.0908], [9.5064, 6.3376, 0.0], [11.0908, 7.922, 1.5844], [9.5064, 6.3376, 3.1688], [11.0908, 7.922, 4.7532], [9.5064, 6.3376, 6.3376], [11.0908, 7.922, 7.922], [9.5064, 6.3376, 9.5064], [11.0908, 7.922, 11.0908], [9.5064, 9.5064, 0.0], [11.0908, 11.0908, 1.5844], [9.5064, 9.5064, 3.1688], [11.0908, 11.0908, 4.7532], [9.5064, 9.5064, 6.3376], [11.0908, 11.0908, 7.922], [9.5064, 9.5064, 9.5064], [11.0908, 11.0908, 11.0908]]}, "relaxed_by_dft_angstrom": {"symbols": ["W", "W", "W", "W", "W", "W", "W", "W", "W", "W", "W", "W", "W", "W", "W", "W", "W", "W", "W", "W", "W", "W", "W", "W", "W", "W", "W", "W", "W", "W", "W", "W", "W", "W", "W", "W", "W", "W", "W", "W", "W", "W", "W", "W", "W", "W", "W", "W", "W", "W", "W", "W", "W", "W", "W", "W", "W", "W", "W", "W", "W", "W", "W", "W", "W", "W", "W", "W", "W", "W", "W", "W", "W", "W", "W", "W", "W", "W", "W", "W", "W", "W", "W", "W", "W", "W", "W", "W", "W", "W", "W", "W", "W", "W", "W", "W", "W", "W", "W", "W", "W", "W", "W", "W", "W", "W", "W", "W", "W", "W", "W", "W", "W", "W", "W", "W", "W", "W", "W", "W", "W", "W", "W", "W", "W", "W", "W", "W"], "cell": [[12.6752, 0.0, 0.0], [0.0, 12.6752, 0.0], [0.0, 0.0, 12.6752]], "positions": [[-0.0, -0.0, -0.0], [1.5844, 1.5844, 1.5844], [-0.0, -0.0, 3.1688], [1.5844, 1.5844, 4.7532], [-0.0, -0.0, 6.3376], [1.5844, 1.5844, 7.922], [-0.0, -0.0, 9.5064], [1.5844, 1.5844, 11.0908], [-0.0, 3.1688, -0.0], [1.5844, 4.7532, 1.5844], [-0.0, 3.1688, 3.1688], [1.5844, 4.7532, 4.7532], [-0.0, 3.1688, 6.3376], [1.5844, 4.7532, 7.922], [-0.0, 3.1688, 9.5064], [1.5844, 4.7532, 11.0908], [-0.0, 6.3376, -0.0], [1.5844, 7.922, 1.5844], [-0.0, 6.3376, 3.1688], [1.5844, 7.922, 4.7532], [-0.0, 6.3376, 6.3376], [1.5844, 7.922, 7.922], [-0.0, 6.3376, 9.5064], [1.5844, 7.922, 11.0908], [-0.0, 9.5064, -0.0], [1.5844, 11.0908, 1.5844], [-0.0, 9.5064, 3.1688], [1.5844, 11.0908, 4.7532], [-0.0, 9.5064, 6.3376], [1.5844, 11.0908, 7.922], [-0.0, 9.5064, 9.5064], [1.5844, 11.0908, 11.0908], [3.1688, -0.0, -0.0], [4.7532, 1.5844, 1.5844], [3.1688, -0.0, 3.1688], [4.7532, 1.5844, 4.7532], [3.1688, -0.0, 6.3376], [4.7532, 1.5844, 7.922], [3.1688, -0.0, 9.5064], [4.7532, 1.5844, 11.0908], [3.1688, 3.1688, -0.0], [4.7532, 4.7532, 1.5844], [3.1688, 3.1688, 3.1688], [4.7532, 4.7532, 4.7532], [3.1688, 3.1688, 6.3376], [4.7532, 4.7532, 7.922], [3.1688, 3.1688, 9.5064], [4.7532, 4.7532, 11.0908], [3.1688, 6.3376, -0.0], [4.7532, 7.922, 1.5844], [3.1688, 6.3376, 3.1688], [4.7532, 7.922, 4.7532], [3.1688, 6.3376, 6.3376], [4.7532, 7.922, 7.922], [3.1688, 6.3376, 9.5064], [4.7532, 7.922, 11.0908], [3.1688, 9.5064, -0.0], [4.7532, 11.0908, 1.5844], [3.1688, 9.5064, 3.1688], [4.7532, 11.0908, 4.7532], [3.1688, 9.5064, 6.3376], [4.7532, 11.0908, 7.922], [3.1688, 9.5064, 9.5064], [4.7532, 11.0908, 11.0908], [6.3376, -0.0, -0.0], [7.922, 1.5844, 1.5844], [6.3376, -0.0, 3.1688], [7.922, 1.5844, 4.7532], [6.3376, -0.0, 6.3376], [7.922, 1.5844, 7.922], [6.3376, -0.0, 9.5064], [7.922, 1.5844, 11.0908], [6.3376, 3.1688, -0.0], [7.922, 4.7532, 1.5844], [6.3376, 3.1688, 3.1688], [7.922, 4.7532, 4.7532], [6.3376, 3.1688, 6.3376], [7.922, 4.7532, 7.922], [6.3376, 3.1688, 9.5064], [7.922, 4.7532, 11.0908], [6.3376, 6.3376, -0.0], [7.922, 7.922, 1.5844], [6.3376, 6.3376, 3.1688], [7.922, 7.922, 4.7532], [6.3376, 6.3376, 6.3376], [7.922, 7.922, 7.922], [6.3376, 6.3376, 9.5064], [7.922, 7.922, 11.0908], [6.3376, 9.5064, -0.0], [7.922, 11.0908, 1.5844], [6.3376, 9.5064, 3.1688], [7.922, 11.0908, 4.7532], [6.3376, 9.5064, 6.3376], [7.922, 11.0908, 7.922], [6.3376, 9.5064, 9.5064], [7.922, 11.0908, 11.0908], [9.5064, -0.0, -0.0], [11.0908, 1.5844, 1.5844], [9.5064, -0.0, 3.1688], [11.0908, 1.5844, 4.7532], [9.5064, -0.0, 6.3376], [11.0908, 1.5844, 7.922], [9.5064, -0.0, 9.5064], [11.0908, 1.5844, 11.0908], [9.5064, 3.1688, -0.0], [11.0908, 4.7532, 1.5844], [9.5064, 3.1688, 3.1688], [11.0908, 4.7532, 4.7532], [9.5064, 3.1688, 6.3376], [11.0908, 4.7532, 7.922], [9.5064, 3.1688, 9.5064], [11.0908, 4.7532, 11.0908], [9.5064, 6.3376, -0.0], [11.0908, 7.922, 1.5844], [9.5064, 6.3376, 3.1688], [11.0908, 7.922, 4.7532], [9.5064, 6.3376, 6.3376], [11.0908, 7.922, 7.922], [9.5064, 6.3376, 9.5064], [11.0908, 7.922, 11.0908], [9.5064, 9.5064, -0.0], [11.0908, 11.0908, 1.5844], [9.5064, 9.5064, 3.1688], [11.0908, 11.0908, 4.7532], [9.5064, 9.5064, 6.3376], [11.0908, 11.0908, 7.922], [9.5064, 9.5064, 9.5064], [11.0908, 11.0908, 11.0908]]}}, {"cell": "grain with one Sb", "site": "in place of one W, 14 neighbours at 2.80–3.17 Å and the next at 4.49", "energy_from_the_grain_eV": 0.0, "k_mesh": [6, 6, 6], "energy_eV": -1326953.754117882, "stress_GPa": [[-0.5034, 0.0, -0.0], [0.0, -0.5034, -0.0], [-0.0, -0.0, -0.5034]], "total_site_moment_bohr_magnetons": 0.0, "start_made_by": "relaxation in the learned potential PET-OMat", "start_angstrom": {"symbols": ["Sb", "W", "W", "W", "W", "W", "W", "W", "W", "W", "W", "W", "W", "W", "W", "W", "W", "W", "W", "W", "W", "W", "W", "W", "W", "W", "W", "W", "W", "W", "W", "W", "W", "W", "W", "W", "W", "W", "W", "W", "W", "W", "W", "W", "W", "W", "W", "W", "W", "W", "W", "W", "W", "W", "W", "W", "W", "W", "W", "W", "W", "W", "W", "W", "W", "W", "W", "W", "W", "W", "W", "W", "W", "W", "W", "W", "W", "W", "W", "W", "W", "W", "W", "W", "W", "W", "W", "W", "W", "W", "W", "W", "W", "W", "W", "W", "W", "W", "W", "W", "W", "W", "W", "W", "W", "W", "W", "W", "W", "W", "W", "W", "W", "W", "W", "W", "W", "W", "W", "W", "W", "W", "W", "W", "W", "W", "W", "W"], "cell": [[12.6752, 0.0, 0.0], [0.0, 12.6752, 0.0], [0.0, 0.0, 12.6752]], "positions": [[0.000457, 0.001355, 0.004553], [1.613611, 1.61451, 1.617707], [0.000457, 0.001355, 3.174811], [1.586164, 1.587062, 4.765253], [0.000457, 0.001355, 6.342153], [1.586164, 1.587062, 7.919053], [0.000457, 0.001355, 9.509495], [1.613611, 1.61451, 11.066599], [0.000457, 3.171613, 0.004553], [1.586164, 4.762055, 1.590259], [0.000457, 3.174066, 3.177263], [1.585398, 4.755155, 4.758353], [0.000457, 3.1704, 6.342153], [1.585398, 4.755155, 7.925953], [0.000457, 3.174066, 9.507043], [1.586164, 4.762055, 11.094046], [0.000457, 6.338955, 0.004553], [1.586164, 7.915856, 1.590259], [0.000457, 6.338955, 3.173597], [1.585398, 7.922756, 4.758353], [0.000457, 6.338955, 6.342153], [1.585398, 7.922756, 7.925953], [0.000457, 6.338955, 9.510708], [1.586164, 7.915856, 11.094046], [0.000457, 9.506298, 0.004553], [1.613611, 11.063401, 1.617707], [0.000457, 9.503845, 3.177263], [1.586164, 11.090849, 4.765253], [0.000457, 9.507511, 6.342153], [1.586164, 11.090849, 7.919053], [0.000457, 9.503845, 9.507043], [1.613611, 11.063401, 11.066599], [3.170715, 0.001355, 0.004553], [4.761157, 1.587062, 1.590259], [3.173167, 0.001355, 3.177263], [4.754257, 1.586297, 4.758353], [3.169502, 0.001355, 6.342153], [4.754257, 1.586297, 7.925953], [3.173167, 0.001355, 9.507043], [4.761157, 1.587062, 11.094046], [3.173167, 3.174066, 0.004553], [4.754257, 4.755155, 1.589494], [3.170582, 3.17148, 3.174677], [4.755811, 4.756709, 4.759907], [3.169997, 3.170895, 6.342153], [4.755811, 4.756709, 7.924399], [3.170582, 3.17148, 9.509628], [4.754257, 4.755155, 11.094812], [3.169502, 6.338955, 0.004553], [4.754257, 7.922756, 1.589494], [3.169997, 6.338955, 3.174092], [4.755811, 7.921201, 4.759907], [3.170682, 6.338955, 6.342153], [4.755811, 7.921201, 7.924399], [3.169997, 6.338955, 9.510213], [4.754257, 7.922756, 11.094812], [3.173167, 9.503845, 0.004553], [4.761157, 11.090849, 1.590259], [3.170582, 9.506431, 3.174677], [4.754257, 11.091614, 4.758353], [3.169997, 9.507016, 6.342153], [4.754257, 11.091614, 7.925953], [3.170582, 9.506431, 9.509628], [4.761157, 11.090849, 11.094046], [6.338057, 0.001355, 0.004553], [7.914958, 1.587062, 1.590259], [6.338057, 0.001355, 3.173597], [7.921858, 1.586297, 4.758353], [6.338057, 0.001355, 6.342153], [7.921858, 1.586297, 7.925953], [6.338057, 0.001355, 9.510708], [7.914958, 1.587062, 11.094046], [6.338057, 3.1704, 0.004553], [7.921858, 4.755155, 1.589494], [6.338057, 3.170895, 3.174092], [7.920303, 4.756709, 4.759907], [6.338057, 3.17158, 6.342153], [7.920303, 4.756709, 7.924399], [6.338057, 3.170895, 9.510213], [7.921858, 4.755155, 11.094812], [6.338057, 6.338955, 0.004553], [7.921858, 7.922756, 1.589494], [6.338057, 6.338955, 3.174778], [7.920303, 7.921201, 4.759907], [6.338057, 6.338955, 6.342153], [7.920303, 7.921201, 7.924399], [6.338057, 6.338955, 9.509528], [7.921858, 7.922756, 11.094812], [6.338057, 9.507511, 0.004553], [7.914958, 11.090849, 1.590259], [6.338057, 9.507016, 3.174092], [7.921858, 11.091614, 4.758353], [6.338057, 9.50633, 6.342153], [7.921858, 11.091614, 7.925953], [6.338057, 9.507016, 9.510213], [7.914958, 11.090849, 11.094046], [9.5054, 0.001355, 0.004553], [11.062503, 1.61451, 1.617707], [9.502947, 0.001355, 3.177263], [11.089951, 1.587062, 4.765253], [9.506613, 0.001355, 6.342153], [11.089951, 1.587062, 7.919053], [9.502947, 0.001355, 9.507043], [11.062503, 1.61451, 11.066599], [9.502947, 3.174066, 0.004553], [11.089951, 4.762055, 1.590259], [9.505533, 3.17148, 3.174677], [11.090716, 4.755155, 4.758353], [9.506118, 3.170895, 6.342153], [11.090716, 4.755155, 7.925953], [9.505533, 3.17148, 9.509628], [11.089951, 4.762055, 11.094046], [9.506613, 6.338955, 0.004553], [11.089951, 7.915856, 1.590259], [9.506118, 6.338955, 3.174092], [11.090716, 7.922756, 4.758353], [9.505432, 6.338955, 6.342153], [11.090716, 7.922756, 7.925953], [9.506118, 6.338955, 9.510213], [11.089951, 7.915856, 11.094046], [9.502947, 9.503845, 0.004553], [11.062503, 11.063401, 1.617707], [9.505533, 9.506431, 3.174677], [11.089951, 11.090849, 4.765253], [9.506118, 9.507016, 6.342153], [11.089951, 11.090849, 7.919053], [9.505533, 9.506431, 9.509628], [11.062503, 11.063401, 11.066599]]}, "relaxed_by_dft_angstrom": {"symbols": ["Sb", "W", "W", "W", "W", "W", "W", "W", "W", "W", "W", "W", "W", "W", "W", "W", "W", "W", "W", "W", "W", "W", "W", "W", "W", "W", "W", "W", "W", "W", "W", "W", "W", "W", "W", "W", "W", "W", "W", "W", "W", "W", "W", "W", "W", "W", "W", "W", "W", "W", "W", "W", "W", "W", "W", "W", "W", "W", "W", "W", "W", "W", "W", "W", "W", "W", "W", "W", "W", "W", "W", "W", "W", "W", "W", "W", "W", "W", "W", "W", "W", "W", "W", "W", "W", "W", "W", "W", "W", "W", "W", "W", "W", "W", "W", "W", "W", "W", "W", "W", "W", "W", "W", "W", "W", "W", "W", "W", "W", "W", "W", "W", "W", "W", "W", "W", "W", "W", "W", "W", "W", "W", "W", "W", "W", "W", "W", "W"], "cell": [[12.6752, 0.0, 0.0], [0.0, 12.6752, 0.0], [0.0, 0.0, 12.6752]], "positions": [[0.000457, 0.001355, 0.004553], [1.619296, 1.620194, 1.623392], [0.000457, 0.001355, 3.175048], [1.586103, 1.587001, 4.766191], [0.000457, 0.001355, 6.342153], [1.586103, 1.587001, 7.918115], [0.000457, 0.001355, 9.509257], [1.619296, 1.620194, 11.060914], [0.000457, 3.171851, 0.004553], [1.586103, 4.762993, 1.590199], [0.000457, 3.177358, 3.180555], [1.585602, 4.754894, 4.758092], [0.000457, 3.171795, 6.342153], [1.585602, 4.754894, 7.926214], [0.000457, 3.177358, 9.50375], [1.586103, 4.762993, 11.094107], [0.000457, 6.338955, 0.004553], [1.586103, 7.914918, 1.590199], [0.000457, 6.338955, 3.174992], [1.585602, 7.923017, 4.758092], [0.000457, 6.338955, 6.342153], [1.585602, 7.923017, 7.926214], [0.000457, 6.338955, 9.509313], [1.586103, 7.914918, 11.094107], [0.000457, 9.50606, 0.004553], [1.619296, 11.057717, 1.623392], [0.000457, 9.500553, 3.180555], [1.586103, 11.09091, 4.766191], [0.000457, 9.506116, 6.342153], [1.586103, 11.09091, 7.918115], [0.000457, 9.500553, 9.50375], [1.619296, 11.057717, 11.060914], [3.170953, 0.001355, 0.004553], [4.762095, 1.587001, 1.590199], [3.17646, 0.001355, 3.180555], [4.753996, 1.5865, 4.758092], [3.170897, 0.001355, 6.342153], [4.753996, 1.5865, 7.926214], [3.17646, 0.001355, 9.50375], [4.762095, 1.587001, 11.094107], [3.17646, 3.177358, 0.004553], [4.753996, 4.754894, 1.589698], [3.171408, 3.172307, 3.175504], [4.755435, 4.756333, 4.75953], [3.169802, 3.170701, 6.342153], [4.755435, 4.756333, 7.924775], [3.171408, 3.172307, 9.508802], [4.753996, 4.754894, 11.094608], [3.170897, 6.338955, 0.004553], [4.753996, 7.923017, 1.589698], [3.169802, 6.338955, 3.173898], [4.755435, 7.921578, 4.75953], [3.17376, 6.338955, 6.342153], [4.755435, 7.921578, 7.924775], [3.169802, 6.338955, 9.510408], [4.753996, 7.923017, 11.094608], [3.17646, 9.500553, 0.004553], [4.762095, 11.09091, 1.590199], [3.171408, 9.505604, 3.175504], [4.753996, 11.09141, 4.758092], [3.169802, 9.50721, 6.342153], [4.753996, 11.09141, 7.926214], [3.171408, 9.505604, 9.508802], [4.762095, 11.09091, 11.094107], [6.338057, 0.001355, 0.004553], [7.914019, 1.587001, 1.590199], [6.338057, 0.001355, 3.174992], [7.922118, 1.5865, 4.758092], [6.338057, 0.001355, 6.342153], [7.922118, 1.5865, 7.926214], [6.338057, 0.001355, 9.509313], [7.914019, 1.587001, 11.094107], [6.338057, 3.171795, 0.004553], [7.922118, 4.754894, 1.589698], [6.338057, 3.170701, 3.173898], [7.92068, 4.756333, 4.75953], [6.338057, 3.174658, 6.342153], [7.92068, 4.756333, 7.924775], [6.338057, 3.170701, 9.510408], [7.922118, 4.754894, 11.094608], [6.338057, 6.338955, 0.004553], [7.922118, 7.923017, 1.589698], [6.338057, 6.338955, 3.177855], [7.92068, 7.921578, 4.75953], [6.338057, 6.338955, 6.342153], [7.92068, 7.921578, 7.924775], [6.338057, 6.338955, 9.50645], [7.922118, 7.923017, 11.094608], [6.338057, 9.506116, 0.004553], [7.914019, 11.09091, 1.590199], [6.338057, 9.50721, 3.173898], [7.922118, 11.09141, 4.758092], [6.338057, 9.503253, 6.342153], [7.922118, 11.09141, 7.926214], [6.338057, 9.50721, 9.510408], [7.914019, 11.09091, 11.094107], [9.505162, 0.001355, 0.004553], [11.056818, 1.620194, 1.623392], [9.499655, 0.001355, 3.180555], [11.090012, 1.587001, 4.766191], [9.505218, 0.001355, 6.342153], [11.090012, 1.587001, 7.918115], [9.499655, 0.001355, 9.50375], [11.056818, 1.620194, 11.060914], [9.499655, 3.177358, 0.004553], [11.090012, 4.762993, 1.590199], [9.504706, 3.172307, 3.175504], [11.090512, 4.754894, 4.758092], [9.506312, 3.170701, 6.342153], [11.090512, 4.754894, 7.926214], [9.504706, 3.172307, 9.508802], [11.090012, 4.762993, 11.094107], [9.505218, 6.338955, 0.004553], [11.090012, 7.914918, 1.590199], [9.506312, 6.338955, 3.173898], [11.090512, 7.923017, 4.758092], [9.502355, 6.338955, 6.342153], [11.090512, 7.923017, 7.926214], [9.506312, 6.338955, 9.510408], [11.090012, 7.914918, 11.094107], [9.499655, 9.500553, 0.004553], [11.056818, 11.057717, 1.623392], [9.504706, 9.505604, 3.175504], [11.090012, 11.09091, 4.766191], [9.506312, 9.50721, 6.342153], [11.090012, 11.09091, 7.918115], [9.504706, 9.505604, 9.508802], [11.056818, 11.057717, 11.060914]]}}, {"cell": "clean Σ3(111) tilt boundary", "k_mesh": [5, 5, 2], "energy_eV": -998118.0298213629, "stress_GPa": [[3.2011, 0.0045, -0.0], [0.0045, 3.2063, 0.0], [-0.0, 0.0, 0.6049]], "total_site_moment_bohr_magnetons": 0.0, "start_made_by": "relaxation in the learned potential PET-OMat", "start_angstrom": {"symbols": ["W", "W", "W", "W", "W", "W", "W", "W", "W", "W", "W", "W", "W", "W", "W", "W", "W", "W", "W", "W", "W", "W", "W", "W", "W", "W", "W", "W", "W", "W", "W", "W", "W", "W", "W", "W", "W", "W", "W", "W", "W", "W", "W", "W", "W", "W", "W", "W", "W", "W", "W", "W", "W", "W", "W", "W", "W", "W", "W", "W", "W", "W", "W", "W", "W", "W", "W", "W", "W", "W", "W", "W", "W", "W", "W", "W", "W", "W", "W", "W", "W", "W", "W", "W", "W", "W", "W", "W", "W", "W", "W", "W", "W", "W", "W", "W"], "cell": [[8.96272, -0.0, -0.0], [4.48136, 7.761943, -0.0], [-2.24068, 1.293657, 22.683283]], "positions": [[3.373783, 1.951391, 17.48035], [5.614534, 3.245007, 18.725477], [7.855053, 4.538757, 19.48855], [3.374066, 1.951228, 20.377689], [5.614447, 3.245057, 21.345914], [7.854928, 4.538829, 22.229298], [1.132801, 0.657908, 0.478503], [3.373283, 1.95168, 1.361887], [5.613664, 3.245509, 2.330112], [1.132676, 0.65798, 3.219251], [3.373195, 1.95173, 3.982324], [5.613946, 3.245346, 5.227451], [5.614208, 3.245195, 16.236951], [3.373164, 4.539063, 15.473301], [3.37325, 1.951699, 14.583852], [5.613972, 3.245331, 13.614098], [3.37338, 4.538938, 12.741907], [3.373524, 1.95154, 11.819066], [5.614205, 3.245197, 10.888735], [1.132989, 0.657799, 9.965894], [3.373757, 1.951406, 9.093703], [5.614479, 3.245039, 8.123949], [1.133206, 0.657674, 7.2345], [3.373521, 1.951542, 6.47085], [5.614463, 5.832362, 17.48035], [7.855214, 7.125979, 18.725477], [10.095733, 8.419729, 19.48855], [5.614745, 5.832199, 20.377689], [7.855127, 7.126029, 21.345914], [10.095608, 8.419801, 22.229298], [3.373481, 4.538879, 0.478503], [5.613963, 5.832651, 1.361887], [7.854344, 7.126481, 2.330112], [3.373356, 4.538952, 3.219251], [5.613875, 5.832702, 3.982324], [7.854626, 7.126318, 5.227451], [7.854888, 7.126167, 16.236951], [5.613844, 8.420034, 15.473301], [5.61393, 5.83267, 14.583852], [7.854652, 7.126303, 13.614098], [5.61406, 8.419909, 12.741907], [5.614204, 5.832512, 11.819066], [7.854885, 7.126169, 10.888735], [3.373669, 4.538771, 9.965894], [5.614437, 5.832377, 9.093703], [7.855159, 7.12601, 8.123949], [3.373886, 4.538646, 7.2345], [5.614201, 5.832514, 6.47085], [-1.107577, 1.951391, 17.48035], [1.133174, 3.245007, 18.725477], [3.373693, 4.538757, 19.48855], [-1.107294, 1.951228, 20.377689], [1.133087, 3.245057, 21.345914], [3.373568, 4.538829, 22.229298], [5.614161, 0.657908, 0.478503], [7.854642, 1.95168, 1.361887], [10.095024, 3.245509, 2.330112], [5.614036, 0.65798, 3.219251], [7.854555, 1.95173, 3.982324], [10.095306, 3.245346, 5.227451], [1.132848, 3.245195, 16.236951], [7.854524, 4.539063, 15.473301], [7.85461, 1.951699, 14.583852], [1.132612, 3.245331, 13.614098], [7.85474, 4.538938, 12.741907], [7.854884, 1.95154, 11.819066], [1.132845, 3.245197, 10.888735], [5.614349, 0.657799, 9.965894], [7.855117, 1.951406, 9.093703], [1.133119, 3.245039, 8.123949], [5.614566, 0.657674, 7.2345], [7.854881, 1.951542, 6.47085], [1.133103, 5.832362, 17.48035], [3.373854, 7.125979, 18.725477], [5.614373, 8.419729, 19.48855], [1.133386, 5.832199, 20.377689], [3.373767, 7.126029, 21.345914], [5.614248, 8.419801, 22.229298], [7.854841, 4.538879, 0.478503], [10.095322, 5.832651, 1.361887], [12.335704, 7.126481, 2.330112], [7.854716, 4.538952, 3.219251], [10.095235, 5.832702, 3.982324], [12.335986, 7.126318, 5.227451], [3.373528, 7.126167, 16.236951], [10.095204, 8.420034, 15.473301], [10.09529, 5.83267, 14.583852], [3.373292, 7.126303, 13.614098], [10.09542, 8.419909, 12.741907], [10.095564, 5.832512, 11.819066], [3.373525, 7.126169, 10.888735], [7.855029, 4.538771, 9.965894], [10.095797, 5.832377, 9.093703], [3.373799, 7.12601, 8.123949], [7.855245, 4.538646, 7.2345], [10.095561, 5.832514, 6.47085]]}, "relaxed_by_dft_angstrom": {"symbols": ["W", "W", "W", "W", "W", "W", "W", "W", "W", "W", "W", "W", "W", "W", "W", "W", "W", "W", "W", "W", "W", "W", "W", "W", "W", "W", "W", "W", "W", "W", "W", "W", "W", "W", "W", "W", "W", "W", "W", "W", "W", "W", "W", "W", "W", "W", "W", "W", "W", "W", "W", "W", "W", "W", "W", "W", "W", "W", "W", "W", "W", "W", "W", "W", "W", "W", "W", "W", "W", "W", "W", "W", "W", "W", "W", "W", "W", "W", "W", "W", "W", "W", "W", "W", "W", "W", "W", "W", "W", "W", "W", "W", "W", "W", "W", "W"], "cell": [[8.96272, 0.0, 0.0], [4.48136, 7.761943, 0.0], [-2.24068, 1.293657, 22.683283]], "positions": [[3.37345, 1.951583, 17.48807], [5.614173, 3.245215, 18.728719], [7.8549, 4.538845, 19.471028], [3.373553, 1.951524, 20.388191], [5.614162, 3.245222, 21.335154], [7.854886, 4.538853, 22.244527], [1.132843, 0.657884, 0.463274], [3.373567, 1.951516, 1.372647], [5.614177, 3.245213, 2.31961], [1.132829, 0.657892, 3.236773], [3.373556, 1.951522, 3.979082], [5.61428, 3.245154, 5.219731], [5.614155, 3.245226, 16.237531], [3.373458, 4.538893, 15.479676], [3.373469, 1.951572, 14.577424], [5.614112, 3.245251, 13.626086], [3.373487, 4.538876, 12.730171], [3.373558, 1.951521, 11.828872], [5.614171, 3.245217, 10.878929], [1.132883, 0.657861, 9.97763], [3.373617, 1.951486, 9.081715], [5.614261, 3.245165, 8.130377], [1.132911, 0.657844, 7.228125], [3.373575, 1.951511, 6.47027], [5.61413, 5.832555, 17.48807], [7.854853, 7.126187, 18.728719], [10.09558, 8.419817, 19.471028], [5.614233, 5.832495, 20.388191], [7.854842, 7.126193, 21.335154], [10.095566, 8.419825, 22.244527], [3.373523, 4.538855, 0.463274], [5.614247, 5.832487, 1.372647], [7.854857, 7.126185, 2.31961], [3.373509, 4.538863, 3.236773], [5.614236, 5.832494, 3.979082], [7.85496, 7.126125, 5.219731], [7.854835, 7.126198, 16.237531], [5.614138, 8.419864, 15.479676], [5.614149, 5.832544, 14.577424], [7.854792, 7.126222, 13.626086], [5.614167, 8.419848, 12.730171], [5.614238, 5.832492, 11.828872], [7.854851, 7.126188, 10.878929], [3.373563, 4.538832, 9.97763], [5.614297, 5.832458, 9.081715], [7.854941, 7.126136, 8.130377], [3.373591, 4.538816, 7.228125], [5.614255, 5.832483, 6.47027], [-1.10791, 1.951583, 17.48807], [1.132813, 3.245215, 18.728719], [3.37354, 4.538845, 19.471028], [-1.107807, 1.951524, 20.388191], [1.132802, 3.245222, 21.335154], [3.373526, 4.538853, 22.244527], [5.614203, 0.657884, 0.463274], [7.854927, 1.951516, 1.372647], [10.095537, 3.245213, 2.31961], [5.614189, 0.657892, 3.236773], [7.854916, 1.951522, 3.979082], [10.09564, 3.245154, 5.219731], [1.132795, 3.245226, 16.237531], [7.854818, 4.538893, 15.479676], [7.854829, 1.951572, 14.577424], [1.132752, 3.245251, 13.626086], [7.854847, 4.538876, 12.730171], [7.854918, 1.951521, 11.828872], [1.132811, 3.245217, 10.878929], [5.614243, 0.657861, 9.97763], [7.854977, 1.951486, 9.081715], [1.132901, 3.245165, 8.130377], [5.614271, 0.657844, 7.228125], [7.854935, 1.951511, 6.47027], [1.13277, 5.832555, 17.48807], [3.373493, 7.126187, 18.728719], [5.61422, 8.419817, 19.471028], [1.132873, 5.832495, 20.388191], [3.373482, 7.126193, 21.335154], [5.614206, 8.419825, 22.244527], [7.854883, 4.538855, 0.463274], [10.095607, 5.832487, 1.372647], [12.336217, 7.126185, 2.31961], [7.854869, 4.538863, 3.236773], [10.095596, 5.832494, 3.979082], [12.33632, 7.126125, 5.219731], [3.373475, 7.126198, 16.237531], [10.095498, 8.419864, 15.479676], [10.095509, 5.832544, 14.577424], [3.373432, 7.126222, 13.626086], [10.095527, 8.419848, 12.730171], [10.095598, 5.832492, 11.828872], [3.373491, 7.126188, 10.878929], [7.854923, 4.538832, 9.97763], [10.095657, 5.832458, 9.081715], [3.373581, 7.126136, 8.130377], [7.854951, 4.538816, 7.228125], [10.095615, 5.832483, 6.47027]]}}, {"cell": "Σ3(111) tilt boundary with one Sb", "site": "in place of one W, 0.0 Å from site 3, 14 neighbours at 2.92–3.31 Å and the next at 4.48", "energy_from_the_grain_eV": -1.827, "k_mesh": [5, 5, 2], "energy_eV": -994219.6401598278, "stress_GPa": [[2.383, 0.001, -0.0004], [0.001, 2.3842, 0.0002], [-0.0004, 0.0002, -0.4165]], "total_site_moment_bohr_magnetons": 0.0, "start_made_by": "relaxation in the learned potential PET-OMat", "start_angstrom": {"symbols": ["W", "W", "W", "W", "W", "W", "W", "W", "W", "W", "W", "W", "W", "W", "W", "W", "W", "W", "W", "W", "W", "W", "W", "W", "W", "W", "W", "W", "W", "W", "W", "W", "W", "W", "W", "W", "W", "W", "W", "W", "W", "W", "W", "W", "W", "W", "W", "W", "W", "W", "W", "W", "W", "W", "W", "W", "W", "W", "W", "Sb", "W", "W", "W", "W", "W", "W", "W", "W", "W", "W", "W", "W", "W", "W", "W", "W", "W", "W", "W", "W", "W", "W", "W", "W", "W", "W", "W", "W", "W", "W", "W", "W", "W", "W", "W", "W"], "cell": [[8.96272, 0.0, 0.0], [4.48136, 7.761943, 0.0], [-2.24068, 1.293657, 22.683283]], "positions": [[3.374928, 1.955171, 17.491252], [5.615796, 3.248101, 18.730177], [7.85677, 4.542207, 19.463754], [3.37588, 1.954623, 20.385184], [5.616504, 3.248702, 21.332486], [7.857181, 4.541969, 22.240469], [1.135111, 0.659261, 0.452433], [3.382861, 1.950591, 1.362344], [5.616354, 3.25438, 2.302247], [1.134878, 0.647756, 3.215745], [3.40614, 1.93715, 3.960985], [5.616011, 3.28193, 5.224339], [5.613797, 3.249977, 16.243111], [3.373405, 4.543607, 15.48898], [3.373775, 1.955836, 14.588723], [5.614132, 3.24948, 13.636708], [3.372256, 4.542419, 12.744193], [3.373692, 1.955885, 11.841277], [5.614326, 3.252303, 10.895668], [1.132987, 0.66008, 9.997301], [3.380839, 1.951757, 9.100911], [5.613913, 3.255372, 8.157633], [1.13209, 0.649167, 7.25823], [3.402053, 1.939511, 6.497771], [5.615338, 5.836299, 17.491785], [7.857011, 7.13, 18.730177], [10.097486, 8.423158, 19.468117], [5.618079, 5.834716, 20.38351], [7.856846, 7.129086, 21.332486], [10.100157, 8.421616, 22.236251], [3.377311, 4.542864, 0.452433], [5.616388, 5.835693, 1.372025], [7.851853, 7.126379, 2.302247], [3.387159, 4.548819, 3.215745], [5.616738, 5.835491, 3.983983], [7.827823, 7.1129, 5.224339], [7.854388, 7.130794, 16.243111], [5.613876, 8.424215, 15.48898], [5.614197, 5.836958, 14.58851], [7.854987, 7.130752, 13.636708], [5.614331, 8.425805, 12.744193], [5.614516, 5.836773, 11.843652], [7.852638, 7.129173, 10.895668], [3.37554, 4.544295, 9.997301], [5.61437, 5.836858, 9.091775], [7.849775, 7.127996, 8.157633], [3.38454, 4.550527, 7.25823], [5.613751, 5.837215, 6.476295], [-1.106408, 1.954899, 17.491591], [1.135554, 3.248074, 18.730196], [3.375494, 4.54215, 19.468063], [-1.105531, 1.956383, 20.383454], [1.134497, 3.248685, 21.332274], [3.375786, 4.544759, 22.236219], [5.616307, 0.66111, 0.456096], [7.849499, 1.950455, 1.362339], [10.098128, 3.248158, 2.276684], [5.615913, 0.661339, 3.238868], [7.826929, 1.936454, 3.960691], [10.095238, 3.249827, 5.224544], [1.132396, 3.249898, 16.242784], [7.854257, 4.543658, 15.488929], [7.854517, 1.955809, 14.58878], [1.132742, 3.249699, 13.638731], [7.856499, 4.542364, 12.744188], [7.855168, 1.955835, 11.841399], [1.13299, 3.249555, 10.891567], [5.614188, 0.662334, 9.992979], [7.847255, 1.951474, 9.101455], [1.132569, 3.249799, 8.184626], [5.613266, 0.662865, 7.233638], [7.82448, 1.938986, 6.498007], [1.134495, 5.836258, 17.491591], [3.375674, 7.129369, 18.730003], [5.616181, 8.423133, 19.468063], [1.13365, 5.834757, 20.383454], [3.37552, 7.129457, 21.330925], [5.614067, 8.421577, 22.236219], [7.855436, 4.542977, 0.4528], [10.097659, 5.844381, 1.362339], [12.343895, 7.126194, 2.301882], [7.846099, 4.548367, 3.216695], [10.098498, 5.870928, 3.960691], [12.366941, 7.112887, 5.22394], [3.373048, 7.130886, 16.242892], [10.095084, 8.424545, 15.488748], [10.09553, 5.837358, 14.58878], [3.373268, 7.130758, 13.636667], [10.095663, 8.424211, 12.742655], [10.095834, 5.836781, 11.841399], [3.37613, 7.129106, 10.895677], [7.852974, 4.544399, 9.997223], [10.095652, 5.845813, 9.101455], [3.378279, 7.127865, 8.157881], [7.843116, 4.55009, 7.258069], [10.095081, 5.871783, 6.498007]]}, "relaxed_by_dft_angstrom": {"symbols": ["W", "W", "W", "W", "W", "W", "W", "W", "W", "W", "W", "W", "W", "W", "W", "W", "W", "W", "W", "W", "W", "W", "W", "W", "W", "W", "W", "W", "W", "W", "W", "W", "W", "W", "W", "W", "W", "W", "W", "W", "W", "W", "W", "W", "W", "W", "W", "W", "W", "W", "W", "W", "W", "W", "W", "W", "W", "W", "W", "Sb", "W", "W", "W", "W", "W", "W", "W", "W", "W", "W", "W", "W", "W", "W", "W", "W", "W", "W", "W", "W", "W", "W", "W", "W", "W", "W", "W", "W", "W", "W", "W", "W", "W", "W", "W", "W"], "cell": [[8.96272, 0.0, 0.0], [4.48136, 7.761943, 0.0], [-2.24068, 1.293657, 22.683283]], "positions": [[3.374313, 1.955527, 17.496112], [5.613026, 3.246423, 18.727381], [7.856536, 4.542342, 19.45924], [3.37533, 1.954939, 20.381166], [5.615263, 3.248309, 21.329304], [7.856678, 4.542261, 22.230308], [1.134689, 0.662574, 0.456191], [3.388117, 1.947557, 1.349738], [5.615987, 3.250482, 2.302769], [1.134682, 0.649316, 3.198686], [3.406731, 1.93681, 3.957743], [5.615518, 3.295605, 5.223607], [5.616639, 3.251698, 16.242932], [3.374368, 4.543652, 15.49284], [3.374285, 1.955543, 14.594821], [5.614281, 3.250054, 13.637803], [3.372196, 4.541914, 12.750373], [3.373829, 1.955805, 11.845133], [5.614436, 3.251876, 10.902026], [1.133103, 0.663101, 9.993964], [3.387014, 1.948194, 9.114299], [5.614374, 3.250234, 8.156491], [1.13322, 0.650954, 7.270412], [3.40625, 1.937088, 6.501659], [5.614192, 5.83696, 17.488503], [7.85708, 7.133238, 18.727381], [10.09773, 8.423017, 19.468183], [5.618709, 5.834352, 20.375318], [7.856566, 7.130359, 21.329304], [10.10022, 8.421579, 22.227999], [3.37423, 4.541574, 0.456191], [5.615949, 5.835946, 1.368737], [7.855045, 7.128645, 2.302769], [3.385709, 4.548208, 3.198686], [5.615824, 5.836018, 3.979062], [7.815734, 7.10649, 5.223607], [7.854318, 7.127472, 16.242932], [5.614318, 8.423359, 15.49284], [5.613715, 5.837236, 14.587989], [7.854563, 7.130336, 13.637803], [5.614737, 8.426109, 12.750373], [5.614318, 5.836888, 11.837407], [7.853063, 7.129291, 10.902026], [3.372981, 4.542684, 9.993964], [5.614278, 5.83691, 9.096644], [7.854454, 7.130166, 8.156491], [3.383559, 4.548656, 7.270412], [5.614637, 5.836703, 6.483189], [-1.106721, 1.954297, 17.491297], [1.13763, 3.246876, 18.726076], [3.375339, 4.543057, 19.467301], [-1.105924, 1.958066, 20.375768], [1.135331, 3.248203, 21.328856], [3.375377, 4.545546, 22.227958], [5.615919, 0.661335, 0.453034], [7.843876, 1.947502, 1.349616], [10.097444, 3.248554, 2.294815], [5.615884, 0.661355, 3.240294], [7.825211, 1.93676, 3.957509], [10.096587, 3.249049, 5.228955], [1.130746, 3.25085, 16.24137], [7.854451, 4.543546, 15.489813], [7.854357, 1.954775, 14.592168], [1.133199, 3.249434, 13.638624], [7.856618, 4.542295, 12.749533], [7.85495, 1.955759, 11.844702], [1.133028, 3.249533, 10.901635], [5.6144, 0.662211, 9.998107], [7.842069, 1.948022, 9.11397], [1.133206, 3.24943, 8.166763], [5.614737, 0.662017, 7.231364], [7.82306, 1.937213, 6.501431], [1.134861, 5.83683, 17.491297], [3.374803, 7.129872, 18.730168], [5.615319, 8.422815, 19.467301], [1.131995, 5.834256, 20.375768], [3.375316, 7.129576, 21.337169], [5.613182, 8.421538, 22.227958], [7.857659, 4.541694, 0.456494], [10.097404, 5.850727, 1.349616], [12.339738, 7.128593, 2.302671], [7.846246, 4.548283, 3.198404], [10.097374, 5.872262, 3.957509], [12.377463, 7.106813, 5.223675], [3.37446, 7.13007, 16.245574], [10.095824, 8.424118, 15.492706], [10.096345, 5.838013, 14.592168], [3.374141, 7.130255, 13.638476], [10.09534, 8.424397, 12.749323], [10.09579, 5.837008, 11.844702], [3.375692, 7.129359, 10.902415], [7.855957, 4.542677, 9.993631], [10.09605, 5.852032, 9.11397], [3.374392, 7.130109, 8.156429], [7.845462, 4.548736, 7.270615], [10.095906, 5.873898, 6.501431]]}}, {"cell": "Σ3(111) tilt boundary with one Sb", "site": "in place of one W, 0.2 Å from site 2, 13 neighbours at 2.73–3.33 Å and the next at 3.81", "energy_from_the_grain_eV": -1.282, "k_mesh": [5, 5, 2], "energy_eV": -994219.0992258615, "stress_GPa": [[2.4178, 0.0012, -0.0016], [0.0012, 2.4192, 0.0009], [-0.0016, 0.0009, -0.2204]], "total_site_moment_bohr_magnetons": 0.0, "start_made_by": "relaxation in the learned potential PET-OMat", "start_angstrom": {"symbols": ["W", "W", "W", "W", "W", "W", "W", "W", "W", "Sb", "W", "W", "W", "W", "W", "W", "W", "W", "W", "W", "W", "W", "W", "W", "W", "W", "W", "W", "W", "W", "W", "W", "W", "W", "W", "W", "W", "W", "W", "W", "W", "W", "W", "W", "W", "W", "W", "W", "W", "W", "W", "W", "W", "W", "W", "W", "W", "W", "W", "W", "W", "W", "W", "W", "W", "W", "W", "W", "W", "W", "W", "W", "W", "W", "W", "W", "W", "W", "W", "W", "W", "W", "W", "W", "W", "W", "W", "W", "W", "W", "W", "W", "W", "W", "W", "W"], "cell": [[8.96272, 0.0, 0.0], [4.48136, 7.761943, 0.0], [-2.24068, 1.293657, 22.683283]], "positions": [[3.374983, 1.954707, 17.489131], [5.620253, 3.246146, 18.728028], [7.856797, 4.541326, 19.472171], [3.37579, 1.958053, 20.385389], [5.613676, 3.249944, 21.328358], [7.857057, 4.545334, 22.244328], [1.13539, 0.660855, 0.444868], [3.370223, 1.952023, 1.36384], [5.616767, 3.248159, 2.292121], [1.135797, 0.66062, 3.500324], [3.450434, 1.997266, 3.992047], [5.616151, 3.248515, 5.211354], [5.613309, 3.250156, 16.238771], [3.373239, 4.543461, 15.48284], [3.373576, 1.955797, 14.581881], [5.614073, 3.249715, 13.629557], [3.373581, 4.543264, 12.735215], [3.373683, 1.955854, 11.835076], [5.614188, 3.249648, 10.884176], [1.132814, 0.662342, 9.989358], [3.373528, 1.956107, 9.091329], [5.61405, 3.249729, 8.125585], [1.132363, 0.662601, 7.259448], [3.364819, 1.951672, 6.486312], [5.616037, 5.836327, 17.489131], [7.856884, 7.129456, 18.729901], [10.098226, 8.423595, 19.472171], [5.613543, 5.833956, 20.385389], [7.856697, 7.129563, 21.333669], [10.094884, 8.421366, 22.244328], [3.377961, 4.540734, 0.444911], [5.615982, 5.841792, 1.36384], [7.886186, 7.112539, 2.30681], [3.375888, 4.541931, 3.224368], [5.616905, 5.749706, 3.992047], [7.887181, 7.111964, 5.234523], [7.854564, 7.130795, 16.240411], [5.613739, 8.424536, 15.483656], [5.61439, 5.837001, 14.581881], [7.854972, 7.13056, 13.630622], [5.61429, 8.424219, 12.737115], [5.614395, 5.836879, 11.835076], [7.855632, 7.130179, 10.885361], [3.374824, 4.542546, 9.984105], [5.614096, 5.836887, 9.091329], [7.857313, 7.129208, 8.138318], [3.377554, 4.540969, 7.239085], [5.613585, 5.846647, 6.486312], [-1.1064, 1.955152, 17.489313], [1.130985, 3.246165, 18.728152], [3.375382, 4.542223, 19.463227], [-1.105581, 1.954681, 20.401564], [1.137111, 3.249954, 21.328475], [3.375816, 4.541972, 22.250999], [5.61642, 0.663694, 0.444697], [7.86234, 1.951678, 1.363322], [10.097728, 3.281242, 2.307507], [5.616625, 0.661343, 3.223926], [7.783881, 1.996975, 3.991597], [10.096949, 3.285043, 5.235891], [1.132957, 3.250287, 16.239041], [7.854464, 4.543348, 15.483327], [7.854754, 1.956057, 14.58147], [1.132715, 3.249973, 13.63023], [7.854909, 4.543228, 12.73535], [7.855002, 1.955914, 11.835132], [1.132886, 3.250484, 10.885315], [5.614199, 0.663793, 9.984253], [7.854632, 1.956126, 9.091403], [1.132584, 3.252973, 8.138472], [5.613604, 0.668276, 7.238991], [7.863168, 1.951199, 6.486113], [1.133825, 5.836387, 17.48913], [3.375603, 7.133957, 18.728152], [5.615365, 8.423597, 19.472394], [1.137889, 5.83404, 20.38546], [3.375385, 7.126757, 21.328475], [5.619226, 8.421368, 22.244567], [7.854806, 4.540692, 0.444697], [10.09777, 5.83568, 1.373055], [12.309956, 7.112935, 2.307507], [7.856945, 4.54169, 3.223926], [10.097535, 5.835816, 3.989581], [12.306275, 7.111709, 5.235891], [3.37302, 7.130189, 16.239041], [10.095309, 8.424605, 15.483327], [10.095292, 5.837111, 14.581916], [3.373171, 7.130556, 13.63023], [10.095636, 8.424281, 12.73535], [10.095643, 5.836907, 11.834917], [3.372813, 7.130151, 10.885315], [7.85361, 4.542566, 9.984253], [10.095349, 5.837077, 9.089049], [3.370508, 7.129169, 8.138472], [7.849429, 4.540839, 7.238991], [10.094538, 5.837546, 6.475899]]}, "relaxed_by_dft_angstrom": {"symbols": ["W", "W", "W", "W", "W", "W", "W", "W", "W", "Sb", "W", "W", "W", "W", "W", "W", "W", "W", "W", "W", "W", "W", "W", "W", "W", "W", "W", "W", "W", "W", "W", "W", "W", "W", "W", "W", "W", "W", "W", "W", "W", "W", "W", "W", "W", "W", "W", "W", "W", "W", "W", "W", "W", "W", "W", "W", "W", "W", "W", "W", "W", "W", "W", "W", "W", "W", "W", "W", "W", "W", "W", "W", "W", "W", "W", "W", "W", "W", "W", "W", "W", "W", "W", "W", "W", "W", "W", "W", "W", "W", "W", "W", "W", "W", "W", "W"], "cell": [[8.96272, 0.0, 0.0], [4.48136, 7.761943, 0.0], [-2.24068, 1.293657, 22.683283]], "positions": [[3.374813, 1.953042, 17.487801], [5.625591, 3.243065, 18.720215], [7.856996, 4.543767, 19.477326], [3.375543, 1.9615, 20.376884], [5.611929, 3.250952, 21.327412], [7.856765, 4.548018, 22.231442], [1.134668, 0.661272, 0.438974], [3.360698, 1.946325, 1.363023], [5.616265, 3.248449, 2.290699], [1.134888, 0.661145, 3.48159], [3.455477, 2.001307, 3.996105], [5.615375, 3.248963, 5.166766], [5.60956, 3.25232, 16.234759], [3.374063, 4.542985, 15.480279], [3.373558, 1.954549, 14.583935], [5.613995, 3.24976, 13.626081], [3.374001, 4.543021, 12.739543], [3.372523, 1.954888, 11.83619], [5.614153, 3.249668, 10.888751], [1.132892, 0.662297, 9.987356], [3.376006, 1.956853, 9.100129], [5.614341, 3.24956, 8.106447], [1.132886, 0.6623, 7.288025], [3.349492, 1.941562, 6.489024], [5.617394, 5.837306, 17.487801], [7.856368, 7.129754, 18.727142], [10.096212, 8.422203, 19.477326], [5.610434, 5.832446, 20.376884], [7.856677, 7.129575, 21.335532], [10.092415, 8.420277, 22.231442], [3.380231, 4.539424, 0.447985], [5.616154, 5.852889, 1.363023], [7.894845, 7.107539, 2.303645], [3.373103, 4.543539, 3.209059], [5.615928, 5.743318, 3.996105], [7.887468, 7.111798, 5.246857], [7.855859, 7.130047, 16.238873], [5.612865, 8.42504, 15.485809], [5.615461, 5.83764, 14.583935], [7.855637, 7.130176, 13.633036], [5.613481, 8.424685, 12.742443], [5.614651, 5.838367, 11.83619], [7.857117, 7.129321, 10.893113], [3.379392, 4.539908, 9.984018], [5.61469, 5.834368, 9.100129], [7.857796, 7.128929, 8.149376], [3.376488, 4.541585, 7.243501], [5.614675, 5.864976, 6.489024], [-1.107234, 1.955634, 17.504783], [1.125001, 3.242437, 18.721376], [3.374975, 4.542458, 19.457604], [-1.105968, 1.954903, 20.39609], [1.138802, 3.250778, 21.327707], [3.375431, 4.542195, 22.249458], [5.616218, 0.666741, 0.447995], [7.871522, 1.946376, 1.362743], [10.09748, 3.292286, 2.303573], [5.616071, 0.658599, 3.209018], [7.776865, 2.001026, 3.995906], [10.096667, 3.285484, 5.246358], [1.137868, 3.253482, 16.236048], [7.854535, 4.541415, 15.484735], [7.85501, 1.955909, 14.588184], [1.133152, 3.250541, 13.629828], [7.85449, 4.54202, 12.740477], [7.855977, 1.955351, 11.836455], [1.133106, 3.252184, 10.892744], [5.614406, 0.668907, 9.984332], [7.852948, 1.9571, 9.10057], [1.133076, 3.252823, 8.149012], [5.614638, 0.665394, 7.243731], [7.879513, 1.941762, 6.488449], [1.131645, 5.837645, 17.484796], [3.375839, 7.141003, 18.721376], [5.617193, 8.422542, 19.477751], [1.140429, 5.832574, 20.376651], [3.375517, 7.124881, 21.327707], [5.621168, 8.420247, 22.231838], [7.852066, 4.539344, 0.447995], [10.097452, 5.835863, 1.363023], [12.300269, 7.107628, 2.303573], [7.859044, 4.543542, 3.209018], [10.097549, 5.835807, 4.002013], [12.305753, 7.111733, 5.246358], [3.372708, 7.124338, 16.236048], [10.097019, 8.42551, 15.484735], [10.09437, 5.837642, 14.580797], [3.372897, 7.129893, 13.629828], [10.096472, 8.425247, 12.740477], [10.095371, 5.837065, 11.833693], [3.37145, 7.129111, 10.892744], [7.849285, 4.53983, 9.984332], [10.095527, 5.836975, 9.094305], [3.370882, 7.128818, 8.149012], [7.852443, 4.541385, 7.243731], [10.095578, 5.836945, 6.483246]]}}, {"cell": "Σ3(111) tilt boundary with one Sb", "site": "in place of one W, 0.0 Å from site 1, with like sites only 2.49 Å apart, 11 neighbours at 2.54–3.05 Å and the next at 4.20", "energy_from_the_grain_eV": -0.96, "k_mesh": [5, 5, 2], "energy_eV": -994218.7733165905, "stress_GPa": [[2.4698, 0.0016, -0.0014], [0.0016, 2.4717, 0.0008], [-0.0014, 0.0008, -0.4314]], "total_site_moment_bohr_magnetons": 0.0, "start_made_by": "relaxation in the learned potential PET-OMat", "start_angstrom": {"symbols": ["W", "Sb", "W", "W", "W", "W", "W", "W", "W", "W", "W", "W", "W", "W", "W", "W", "W", "W", "W", "W", "W", "W", "W", "W", "W", "W", "W", "W", "W", "W", "W", "W", "W", "W", "W", "W", "W", "W", "W", "W", "W", "W", "W", "W", "W", "W", "W", "W", "W", "W", "W", "W", "W", "W", "W", "W", "W", "W", "W", "W", "W", "W", "W", "W", "W", "W", "W", "W", "W", "W", "W", "W", "W", "W", "W", "W", "W", "W", "W", "W", "W", "W", "W", "W", "W", "W", "W", "W", "W", "W", "W", "W", "W", "W", "W", "W"], "cell": [[8.96272, 0.0, 0.0], [4.48136, 7.761943, 0.0], [-2.24068, 1.293657, 22.683283]], "positions": [[3.330566, 1.929088, 17.437541], [5.616324, 3.248414, 18.758912], [7.913949, 4.57671, 19.505607], [3.378364, 1.957799, 20.388449], [5.614402, 3.249525, 21.404812], [7.859857, 4.54497, 22.258958], [1.136924, 0.659969, 0.483647], [3.374202, 1.95128, 1.382742], [5.614561, 3.249433, 2.334285], [1.132366, 0.662601, 3.247033], [3.374623, 1.955122, 3.987891], [5.614944, 3.249212, 5.227402], [5.614793, 3.249299, 16.217598], [3.377745, 4.540859, 15.479722], [3.374568, 1.955507, 14.564763], [5.615055, 3.249148, 13.612784], [3.37401, 4.543016, 12.726962], [3.375328, 1.955641, 11.827144], [5.615109, 3.249117, 10.873588], [1.134115, 0.66159, 9.977997], [3.373875, 1.955097, 9.083572], [5.61501, 3.249174, 8.133698], [1.133909, 0.661708, 7.231776], [3.374015, 1.955834, 6.476225], [5.616015, 5.887603, 17.437541], [7.861441, 7.126825, 18.739016], [10.096159, 8.356408, 19.505607], [5.615051, 5.831853, 20.388449], [7.84447, 7.136622, 21.357593], [10.0966, 8.419124, 22.258958], [3.374398, 4.542792, 0.477602], [5.618616, 5.838718, 1.382742], [7.855876, 7.130038, 2.333632], [3.374146, 4.542937, 3.247793], [5.615498, 5.836432, 3.987891], [7.856265, 7.129813, 5.227881], [7.849029, 7.133991, 16.240709], [5.615109, 8.423745, 15.465338], [5.615136, 5.836287, 14.564763], [7.856402, 7.129734, 13.624292], [5.61541, 8.423572, 12.721585], [5.615401, 5.835562, 11.827144], [7.856684, 7.129571, 10.878282], [3.37429, 4.542854, 9.97793], [5.615145, 5.837091, 9.083572], [7.855922, 7.130011, 8.133329], [3.374074, 4.542979, 7.231669], [5.614578, 5.836602, 6.476225], [-1.062542, 1.92983, 17.437491], [1.13363, 3.255355, 18.739098], [3.315583, 4.576748, 19.504556], [-1.111199, 1.957924, 20.388281], [1.133896, 3.236315, 21.357265], [3.370513, 4.545033, 22.258948], [5.612182, 0.659917, 0.484006], [7.855533, 1.955607, 1.393368], [10.097168, 3.24942, 2.334394], [5.616131, 0.662592, 3.247259], [7.855968, 1.955356, 3.997935], [10.097597, 3.249245, 5.227899], [1.133591, 3.24141, 16.240789], [7.852375, 4.540766, 15.478914], [7.855703, 1.955508, 14.564766], [1.13382, 3.249748, 13.624504], [7.856645, 4.543152, 12.726864], [7.855478, 1.95564, 11.827729], [1.134142, 3.249925, 10.87856], [5.615137, 0.661221, 9.978105], [7.856604, 1.954988, 9.086148], [1.133992, 3.249233, 8.133811], [5.614278, 0.661626, 7.232103], [7.855297, 1.955744, 6.482476], [1.134285, 5.836122, 17.472437], [3.368966, 7.127071, 18.739098], [5.615128, 8.423734, 19.476674], [1.133458, 5.836599, 20.415008], [3.385589, 7.136361, 21.357265], [5.615212, 8.423686, 22.236179], [7.855958, 4.546251, 0.484006], [10.092515, 5.838714, 1.382898], [12.337236, 7.129331, 2.334394], [7.855617, 4.541493, 3.247259], [10.096455, 5.83644, 3.987998], [12.337602, 7.129047, 5.227899], [3.381025, 7.134078, 16.240789], [10.096501, 8.427706, 15.478914], [10.0968, 5.83624, 14.580831], [3.373918, 7.129711, 13.624504], [10.09657, 8.422816, 12.726864], [10.096728, 5.836281, 11.828947], [3.373925, 7.129343, 10.87856], [7.856306, 4.54304, 9.978105], [10.096637, 5.836334, 9.084408], [3.374451, 7.12982, 8.133811], [7.855525, 4.543581, 7.232103], [10.096028, 5.836686, 6.476356]]}, "relaxed_by_dft_angstrom": {"symbols": ["W", "Sb", "W", "W", "W", "W", "W", "W", "W", "W", "W", "W", "W", "W", "W", "W", "W", "W", "W", "W", "W", "W", "W", "W", "W", "W", "W", "W", "W", "W", "W", "W", "W", "W", "W", "W", "W", "W", "W", "W", "W", "W", "W", "W", "W", "W", "W", "W", "W", "W", "W", "W", "W", "W", "W", "W", "W", "W", "W", "W", "W", "W", "W", "W", "W", "W", "W", "W", "W", "W", "W", "W", "W", "W", "W", "W", "W", "W", "W", "W", "W", "W", "W", "W", "W", "W", "W", "W", "W", "W", "W", "W", "W", "W", "W", "W"], "cell": [[8.96272, 0.0, 0.0], [4.48136, 7.761943, 0.0], [-2.24068, 1.293657, 22.683283]], "positions": [[3.340325, 1.93593, 17.429705], [5.61525, 3.249035, 18.773256], [7.916646, 4.577758, 19.530304], [3.375451, 1.955837, 20.38491], [5.615301, 3.249006, 21.426148], [7.861755, 4.54618, 22.265923], [1.136188, 0.660394, 0.490409], [3.374421, 1.95092, 1.384177], [5.614047, 3.24973, 2.341215], [1.131926, 0.662855, 3.240432], [3.374567, 1.953617, 3.988458], [5.614793, 3.249299, 5.234812], [5.615096, 3.249124, 16.23507], [3.365509, 4.547923, 15.468966], [3.374877, 1.955663, 14.56091], [5.615133, 3.249103, 13.611347], [3.375392, 4.542218, 12.724371], [3.376342, 1.956506, 11.824457], [5.614692, 3.249357, 10.876992], [1.134157, 0.661566, 9.974986], [3.373942, 1.955245, 9.081118], [5.61555, 3.248862, 8.12997], [1.134137, 0.661578, 7.227004], [3.374317, 1.955268, 6.474328], [5.61497, 5.875731, 17.429705], [7.873044, 7.120126, 18.732164], [10.0966, 8.353549, 19.530304], [5.615293, 5.835357, 20.38491], [7.839585, 7.139443, 21.359756], [10.096502, 8.416876, 22.265923], [3.374451, 4.542761, 0.487458], [5.619036, 5.838707, 1.384177], [7.855663, 7.130161, 2.332046], [3.37456, 4.542698, 3.248206], [5.616774, 5.837233, 3.988458], [7.856142, 7.129884, 5.23064], [7.849538, 7.133697, 16.234079], [5.615164, 8.423713, 15.452977], [5.615157, 5.835942, 14.56091], [7.855738, 7.130117, 13.616044], [5.615056, 8.423776, 12.720653], [5.61516, 5.834251, 11.824457], [7.856521, 7.129665, 10.877192], [3.374361, 4.542813, 9.974328], [5.615051, 5.836959, 9.081118], [7.85529, 7.130376, 8.129227], [3.374662, 4.542639, 7.228817], [5.615219, 5.836624, 6.474328], [-1.072805, 1.935757, 17.429074], [1.134012, 3.269036, 18.732395], [3.31395, 4.577691, 19.530589], [-1.107539, 1.95581, 20.384654], [1.133868, 3.230339, 21.359842], [3.368627, 4.546124, 22.265726], [5.612848, 0.660429, 0.490494], [7.855978, 1.955351, 1.39451], [10.09746, 3.249545, 2.341415], [5.617066, 0.663064, 3.24026], [7.85565, 1.95554, 3.999245], [10.096605, 3.249666, 5.234071], [1.133778, 3.241816, 16.234389], [7.864662, 4.54806, 15.468884], [7.855315, 1.955733, 14.561075], [1.133662, 3.249065, 13.616083], [7.854772, 4.54216, 12.72405], [7.853913, 1.956542, 11.824926], [1.134127, 3.250166, 10.877184], [5.614804, 0.661443, 9.974319], [7.856377, 1.95512, 9.085647], [1.133458, 3.248272, 8.130693], [5.614851, 0.661649, 7.229003], [7.855971, 1.955354, 6.481514], [1.133894, 5.836347, 17.503184], [3.35731, 7.119901, 18.732395], [5.615123, 8.423737, 19.454276], [1.133785, 5.83641, 20.437485], [3.39075, 7.139373, 21.359842], [5.615255, 8.423661, 22.229933], [7.855848, 4.545419, 0.490494], [10.092692, 5.838612, 1.384608], [12.337273, 7.129016, 2.341415], [7.855675, 4.540449, 3.24026], [10.094804, 5.837392, 3.988674], [12.336741, 7.129695, 5.234071], [3.380766, 7.133713, 16.234389], [10.096328, 8.413417, 15.468884], [10.096303, 5.836526, 14.57017], [3.37443, 7.130189, 13.616083], [10.096491, 8.424933, 12.72405], [10.096449, 5.836443, 11.826517], [3.373709, 7.129236, 10.877184], [7.855947, 4.543217, 9.974319], [10.096688, 5.836304, 9.082697], [3.375015, 7.130762, 8.130693], [7.855793, 4.543073, 7.229003], [10.096457, 5.836438, 6.475409]]}}, {"cell": "clean Σ5(310) tilt boundary", "k_mesh": [4, 3, 2], "energy_eV": -1122879.6833611936, "stress_GPa": [[5.3505, -0.0, -0.0], [-0.0, 3.3657, -0.0], [-0.0, -0.0, 0.2856]], "total_site_moment_bohr_magnetons": 0.0, "start_made_by": "relaxation in the learned potential PET-OMat", "start_angstrom": {"symbols": ["W", "W", "W", "W", "W", "W", "W", "W", "W", "W", "W", "W", "W", "W", "W", "W", "W", "W", "W", "W", "W", "W", "W", "W", "W", "W", "W", "W", "W", "W", "W", "W", "W", "W", "W", "W", "W", "W", "W", "W", "W", "W", "W", "W", "W", "W", "W", "W", "W", "W", "W", "W", "W", "W", "W", "W", "W", "W", "W", "W", "W", "W", "W", "W", "W", "W", "W", "W", "W", "W", "W", "W", "W", "W", "W", "W", "W", "W", "W", "W", "W", "W", "W", "W", "W", "W", "W", "W", "W", "W", "W", "W", "W", "W", "W", "W", "W", "W", "W", "W", "W", "W", "W", "W", "W", "W", "W", "W"], "cell": [[9.5064, 0.0, 0.0], [0.0, 10.020625, -0.0], [0.0, 0.0, 18.675206]], "positions": [[2.373036, 4.049415, 14.532093], [3.667235, 2.016267, 15.774028], [3.725442, 5.015273, 16.673245], [2.123932, 3.023642, 17.701114], [0.545757, 0.999343, 0.038928], [3.714557, 4.023416, 1.012449], [2.123932, 1.999118, 2.02547], [2.141042, 5.017799, 3.053339], [3.667235, 3.006492, 3.952556], [1.078836, 2.016267, 13.290159], [2.605029, 0.00496, 12.390942], [2.622139, 3.023642, 11.363073], [1.031514, 0.999343, 10.350052], [8.953514, 9.033728, 9.376531], [2.622139, 1.999118, 8.363511], [1.020629, 0.007487, 7.335642], [1.078836, 3.006492, 6.436425], [2.373036, 0.973344, 5.19449], [3.957436, 9.059728, 14.532093], [5.251635, 7.02658, 15.774028], [5.309842, 0.00496, 16.673245], [3.708332, 8.033954, 17.701114], [2.130157, 6.009656, 0.038928], [5.298957, 9.033728, 1.012449], [3.708332, 7.00943, 2.02547], [3.725442, 0.007487, 3.053339], [5.251635, 8.016805, 3.952556], [2.663236, 7.02658, 13.290159], [4.189429, 5.015273, 12.390942], [4.206539, 8.033954, 11.363073], [2.615914, 6.009656, 10.350052], [1.031514, 4.023416, 9.376531], [4.206539, 7.00943, 8.363511], [2.605029, 5.017799, 7.335642], [2.663236, 8.016805, 6.436425], [3.957436, 5.983657, 5.19449], [5.541836, 4.049415, 14.532093], [6.836035, 2.016267, 15.774028], [6.894242, 5.015273, 16.673245], [5.292732, 3.023642, 17.701114], [3.714557, 0.999343, 0.038928], [6.883357, 4.023416, 1.012449], [5.292732, 1.999118, 2.02547], [5.309842, 5.017799, 3.053339], [6.836035, 3.006492, 3.952556], [4.247636, 2.016267, 13.290159], [5.773829, 0.00496, 12.390942], [5.790939, 3.023642, 11.363073], [4.200314, 0.999343, 10.350052], [2.615914, 9.033728, 9.376531], [5.790939, 1.999118, 8.363511], [4.189429, 0.007487, 7.335642], [4.247636, 3.006492, 6.436425], [5.541836, 0.973344, 5.19449], [7.126236, 9.059728, 14.532093], [8.420435, 7.02658, 15.774028], [8.478642, 0.00496, 16.673245], [6.877132, 8.033954, 17.701114], [5.298957, 6.009656, 0.038928], [8.467757, 9.033728, 1.012449], [6.877132, 7.00943, 2.02547], [6.894242, 0.007487, 3.053339], [8.420435, 8.016805, 3.952556], [5.832036, 7.02658, 13.290159], [7.358229, 5.015273, 12.390942], [7.375339, 8.033954, 11.363073], [5.784714, 6.009656, 10.350052], [4.200314, 4.023416, 9.376531], [7.375339, 7.00943, 8.363511], [5.773829, 5.017799, 7.335642], [5.832036, 8.016805, 6.436425], [7.126236, 5.983657, 5.19449], [8.710636, 4.049415, 14.532093], [0.498435, 2.016267, 15.774028], [0.556642, 5.015273, 16.673245], [8.461532, 3.023642, 17.701114], [6.883357, 0.999343, 0.038928], [0.545757, 4.023416, 1.012449], [8.461532, 1.999118, 2.02547], [8.478642, 5.017799, 3.053339], [0.498435, 3.006492, 3.952556], [7.416436, 2.016267, 13.290159], [8.942629, 0.00496, 12.390942], [8.959739, 3.023642, 11.363073], [7.369114, 0.999343, 10.350052], [5.784714, 9.033728, 9.376531], [8.959739, 1.999118, 8.363511], [7.358229, 0.007487, 7.335642], [7.416436, 3.006492, 6.436425], [8.710636, 0.973344, 5.19449], [0.788636, 9.059728, 14.532093], [2.082835, 7.02658, 15.774028], [2.141042, 0.00496, 16.673245], [0.539532, 8.033954, 17.701114], [8.467757, 6.009656, 0.038928], [2.130157, 9.033728, 1.012449], [0.539532, 7.00943, 2.02547], [0.556642, 0.007487, 3.053339], [2.082835, 8.016805, 3.952556], [9.000836, 7.02658, 13.290159], [1.020629, 5.015273, 12.390942], [1.037739, 8.033954, 11.363073], [8.953514, 6.009656, 10.350052], [7.369114, 4.023416, 9.376531], [1.037739, 7.00943, 8.363511], [8.942629, 5.017799, 7.335642], [9.000836, 8.016805, 6.436425], [0.788636, 5.983657, 5.19449]]}, "relaxed_by_dft_angstrom": {"symbols": ["W", "W", "W", "W", "W", "W", "W", "W", "W", "W", "W", "W", "W", "W", "W", "W", "W", "W", "W", "W", "W", "W", "W", "W", "W", "W", "W", "W", "W", "W", "W", "W", "W", "W", "W", "W", "W", "W", "W", "W", "W", "W", "W", "W", "W", "W", "W", "W", "W", "W", "W", "W", "W", "W", "W", "W", "W", "W", "W", "W", "W", "W", "W", "W", "W", "W", "W", "W", "W", "W", "W", "W", "W", "W", "W", "W", "W", "W", "W", "W", "W", "W", "W", "W", "W", "W", "W", "W", "W", "W", "W", "W", "W", "W", "W", "W", "W", "W", "W", "W", "W", "W", "W", "W", "W", "W", "W", "W"], "cell": [[9.5064, 0.0, 0.0], [0.0, 10.020625, 0.0], [0.0, 0.0, 18.675206]], "positions": [[2.373036, 4.037517, 14.532093], [3.594431, 2.003115, 15.765223], [3.662428, 5.007804, 16.67887], [2.076861, 3.022158, 17.704202], [0.490946, 1.002311, 0.036377], [3.659746, 4.020448, 1.015001], [2.076861, 2.000601, 2.022382], [2.078028, 5.025268, 3.047714], [3.594431, 3.019645, 3.961361], [1.15164, 2.003115, 13.298964], [2.668043, -0.002508, 12.385317], [2.66921, 3.022158, 11.359985], [1.086325, 1.002311, 10.352604], [9.008325, 9.030761, 9.37398], [2.66921, 2.000601, 8.366599], [1.083643, 0.014955, 7.341267], [1.15164, 3.019645, 6.42762], [2.373036, 0.985242, 5.19449], [3.957436, 9.047829, 14.532093], [5.178831, 7.013427, 15.765223], [5.246828, -0.002508, 16.67887], [3.661261, 8.032471, 17.704202], [2.075346, 6.012623, 0.036377], [5.244146, 9.030761, 1.015001], [3.661261, 7.010914, 2.022382], [3.662428, 0.014955, 3.047714], [5.178831, 8.029957, 3.961361], [2.73604, 7.013427, 13.298964], [4.252443, 5.007804, 12.385317], [4.25361, 8.032471, 11.359985], [2.670725, 6.012623, 10.352604], [1.086325, 4.020448, 9.37398], [4.25361, 7.010914, 8.366599], [2.668043, 5.025268, 7.341267], [2.73604, 8.029957, 6.42762], [3.957436, 5.995555, 5.19449], [5.541836, 4.037517, 14.532093], [6.763231, 2.003115, 15.765223], [6.831228, 5.007804, 16.67887], [5.245661, 3.022158, 17.704202], [3.659746, 1.002311, 0.036377], [6.828546, 4.020448, 1.015001], [5.245661, 2.000601, 2.022382], [5.246828, 5.025268, 3.047714], [6.763231, 3.019645, 3.961361], [4.32044, 2.003115, 13.298964], [5.836843, -0.002508, 12.385317], [5.83801, 3.022158, 11.359985], [4.255125, 1.002311, 10.352604], [2.670725, 9.030761, 9.37398], [5.83801, 2.000601, 8.366599], [4.252443, 0.014955, 7.341267], [4.32044, 3.019645, 6.42762], [5.541836, 0.985242, 5.19449], [7.126236, 9.047829, 14.532093], [8.347631, 7.013427, 15.765223], [8.415628, -0.002508, 16.67887], [6.830061, 8.032471, 17.704202], [5.244146, 6.012623, 0.036377], [8.412946, 9.030761, 1.015001], [6.830061, 7.010914, 2.022382], [6.831228, 0.014955, 3.047714], [8.347631, 8.029957, 3.961361], [5.90484, 7.013427, 13.298964], [7.421243, 5.007804, 12.385317], [7.42241, 8.032471, 11.359985], [5.839525, 6.012623, 10.352604], [4.255125, 4.020448, 9.37398], [7.42241, 7.010914, 8.366599], [5.836843, 5.025268, 7.341267], [5.90484, 8.029957, 6.42762], [7.126236, 5.995555, 5.19449], [8.710636, 4.037517, 14.532093], [0.425631, 2.003115, 15.765223], [0.493628, 5.007804, 16.67887], [8.414461, 3.022158, 17.704202], [6.828546, 1.002311, 0.036377], [0.490946, 4.020448, 1.015001], [8.414461, 2.000601, 2.022382], [8.415628, 5.025268, 3.047714], [0.425631, 3.019645, 3.961361], [7.48924, 2.003115, 13.298964], [9.005643, -0.002508, 12.385317], [9.00681, 3.022158, 11.359985], [7.423925, 1.002311, 10.352604], [5.839525, 9.030761, 9.37398], [9.00681, 2.000601, 8.366599], [7.421243, 0.014955, 7.341267], [7.48924, 3.019645, 6.42762], [8.710636, 0.985242, 5.19449], [0.788636, 9.047829, 14.532093], [2.010031, 7.013427, 15.765223], [2.078028, -0.002508, 16.67887], [0.492461, 8.032471, 17.704202], [8.412946, 6.012623, 0.036377], [2.075346, 9.030761, 1.015001], [0.492461, 7.010914, 2.022382], [0.493628, 0.014955, 3.047714], [2.010031, 8.029957, 3.961361], [9.07364, 7.013427, 13.298964], [1.083643, 5.007804, 12.385317], [1.08481, 8.032471, 11.359985], [9.008325, 6.012623, 10.352604], [7.423925, 4.020448, 9.37398], [1.08481, 7.010914, 8.366599], [9.005643, 5.025268, 7.341267], [9.07364, 8.029957, 6.42762], [0.788636, 5.995555, 5.19449]]}}, {"cell": "Σ5(310) tilt boundary with one Sb", "site": "in place of one W, 0.2 Å from site 2, 14 neighbours at 2.70–3.44 Å and the next at 4.14", "energy_from_the_grain_eV": -1.338, "k_mesh": [4, 3, 2], "energy_eV": -1118980.802813356, "stress_GPa": [[4.9054, 0.0, -0.1717], [0.0, 2.8519, 0.0], [-0.1717, 0.0, -0.7851]], "total_site_moment_bohr_magnetons": 0.0, "start_made_by": "relaxation in the learned potential PET-OMat", "start_angstrom": {"symbols": ["W", "W", "W", "W", "W", "W", "W", "W", "W", "W", "W", "W", "W", "W", "W", "W", "W", "W", "W", "W", "W", "W", "W", "W", "W", "W", "W", "W", "W", "W", "W", "W", "W", "W", "W", "W", "W", "W", "W", "W", "W", "W", "W", "W", "W", "W", "W", "W", "W", "W", "W", "W", "W", "W", "W", "W", "W", "W", "W", "W", "W", "W", "W", "W", "W", "W", "W", "W", "W", "W", "W", "Sb", "W", "W", "W", "W", "W", "W", "W", "W", "W", "W", "W", "W", "W", "W", "W", "W", "W", "W", "W", "W", "W", "W", "W", "W", "W", "W", "W", "W", "W", "W", "W", "W", "W", "W", "W", "W"], "cell": [[9.5064, 0.0, 0.0], [0.0, 10.020625, 0.0], [0.0, 0.0, 18.675206]], "positions": [[2.374177, 4.041213, 14.537868], [3.584707, 2.004664, 15.767223], [3.650351, 5.01069, 16.67724], [2.063516, 3.022845, 17.698488], [0.477592, 1.006274, 0.042149], [3.640144, 4.020431, 1.010169], [2.058575, 2.010601, 2.027219], [2.05403, 5.031399, 3.044298], [3.581442, 3.02534, 3.96775], [1.163647, 2.004664, 13.308515], [2.680643, 0.000973, 12.39153], [2.684837, 3.022845, 11.377249], [1.106308, 1.006963, 10.36223], [9.032013, 9.039903, 9.394247], [2.689778, 2.010601, 8.373312], [1.100773, 0.015333, 7.34787], [1.166912, 3.02534, 6.432781], [2.374177, 0.992421, 5.200265], [3.957932, 9.056668, 14.5366], [5.16579, 7.019088, 15.763779], [5.236548, 0.001947, 16.680675], [3.644235, 8.039529, 17.701202], [2.056621, 6.017818, 0.036134], [5.22274, 9.039903, 1.006284], [3.633161, 7.018414, 2.011452], [3.647581, 0.015333, 3.052661], [5.136955, 8.047618, 3.951245], [2.750841, 7.018705, 13.308949], [4.26361, 5.010785, 12.397174], [4.270388, 8.037955, 11.368358], [2.691732, 6.017818, 10.364397], [1.108209, 4.020431, 9.390361], [4.281317, 7.019868, 8.373984], [2.694324, 5.031399, 7.356233], [2.759018, 8.031983, 6.4315], [3.936545, 5.998187, 5.17315], [5.542165, 4.038419, 14.536186], [6.75473, 2.004388, 15.767424], [6.821808, 5.012059, 16.673671], [5.231543, 3.023893, 17.702237], [3.642045, 1.006963, 0.038301], [6.812617, 4.023634, 0.996071], [5.230355, 1.99552, 2.020928], [5.190614, 5.02073, 2.980264], [6.742685, 3.00942, 3.950943], [4.331506, 2.004123, 13.30645], [5.848039, 0.0015, 12.391378], [5.852531, 3.024363, 11.370779], [4.270761, 1.006274, 10.358382], [2.692082, 9.036087, 9.379364], [5.856429, 1.996973, 8.375277], [4.272625, 0.017005, 7.338951], [4.344474, 3.037708, 6.433892], [5.53954, 0.994531, 5.198044], [7.127377, 9.057429, 14.537868], [8.336852, 7.020054, 15.765385], [8.406715, 0.0015, 16.684359], [6.81593, 8.03794, 17.704195], [5.22162, 6.018221, 0.012732], [8.398357, 9.035812, 1.016831], [6.79129, 7.029477, 1.986626], [6.818196, 0.015224, 3.051757], [8.313003, 8.029676, 3.963056], [5.917902, 7.020054, 13.310352], [7.432947, 5.012059, 12.402066], [7.438824, 8.03794, 11.371542], [5.855351, 6.018916, 10.381937], [4.26767, 4.02034, 9.393441], [7.463464, 7.029477, 8.413905], [5.857863, 5.029144, 7.431477], [5.941751, 8.029676, 6.437476], [7.127377, 5.81258, 5.200265], [8.712589, 4.038419, 14.539551], [0.416848, 2.004123, 15.769288], [0.484744, 5.010785, 16.678563], [8.402222, 3.024363, 17.704958], [6.814989, 1.005274, 0.036736], [0.480684, 4.02034, 1.007089], [8.398324, 1.996973, 2.025253], [8.396891, 5.029144, 2.969054], [0.40388, 3.037708, 3.96664], [7.500024, 2.004388, 13.308314], [9.018207, 0.001947, 12.395062], [9.02321, 3.023893, 11.3735], [7.439764, 1.005274, 10.363794], [5.856396, 9.035812, 9.3837], [9.024399, 1.99552, 8.379603], [7.436558, 0.015224, 7.348774], [7.512069, 3.00942, 6.449589], [8.715214, 0.994531, 5.202487], [0.790422, 9.056668, 14.539136], [1.997513, 7.018705, 15.766788], [2.067711, 0.000973, 16.684207], [0.477965, 8.037955, 17.707379], [8.399402, 6.018916, 0.018594], [2.056271, 9.036087, 1.021167], [0.467036, 7.019868, 2.026547], [0.475729, 0.017005, 3.06158], [1.989336, 8.031983, 3.969032], [9.088964, 7.019088, 13.311959], [1.098003, 5.01069, 12.398497], [1.104118, 8.039529, 11.374534], [9.033133, 6.018221, 10.387799], [7.442136, 4.023634, 9.404459], [1.115192, 7.018414, 8.389079], [9.06414, 5.02073, 7.420266], [9.1178, 8.047618, 6.449287], [0.811809, 5.998187, 5.227381]]}, "relaxed_by_dft_angstrom": {"symbols": ["W", "W", "W", "W", "W", "W", "W", "W", "W", "W", "W", "W", "W", "W", "W", "W", "W", "W", "W", "W", "W", "W", "W", "W", "W", "W", "W", "W", "W", "W", "W", "W", "W", "W", "W", "W", "W", "W", "W", "W", "W", "W", "W", "W", "W", "W", "W", "W", "W", "W", "W", "W", "W", "W", "W", "W", "W", "W", "W", "W", "W", "W", "W", "W", "W", "W", "W", "W", "W", "W", "W", "Sb", "W", "W", "W", "W", "W", "W", "W", "W", "W", "W", "W", "W", "W", "W", "W", "W", "W", "W", "W", "W", "W", "W", "W", "W", "W", "W", "W", "W", "W", "W", "W", "W", "W", "W", "W", "W"], "cell": [[9.5064, 0.0, 0.0], [0.0, 10.020625, 0.0], [0.0, 0.0, 18.675206]], "positions": [[2.374177, 4.043196, 14.537868], [3.586254, 2.003811, 15.767492], [3.652246, 5.00967, 16.679281], [2.065854, 3.022923, 17.699689], [0.481272, 1.004601, 0.041682], [3.647627, 4.024222, 1.013835], [2.064096, 2.010674, 2.028453], [2.067887, 5.033197, 3.049172], [3.598002, 3.022512, 3.97337], [1.1621, 2.003811, 13.308245], [2.680676, 7.1e-05, 12.391056], [2.682499, 3.022923, 11.376048], [1.10084, 1.008063, 10.358476], [9.026081, 9.043761, 9.393125], [2.684258, 2.010674, 8.372078], [1.089063, 0.013664, 7.345828], [1.150352, 3.022512, 6.427161], [2.374177, 0.988247, 5.200265], [3.958853, 9.056602, 14.535308], [5.165627, 7.019986, 15.763639], [5.237291, 0.000168, 16.683373], [3.646839, 8.03869, 17.701172], [2.061278, 6.017895, 0.032086], [5.228673, 9.043761, 1.007406], [3.634613, 7.022762, 2.007698], [3.659291, 0.013664, 3.054703], [5.141379, 8.042394, 3.954266], [2.750634, 7.01973, 13.310013], [4.261816, 5.010755, 12.399345], [4.267603, 8.036825, 11.369212], [2.687075, 6.017895, 10.368445], [1.100727, 4.024222, 9.386696], [4.276093, 7.015109, 8.373418], [2.680467, 5.033197, 7.351359], [2.755156, 8.034858, 6.432871], [3.925848, 5.998146, 5.172489], [5.543044, 4.037196, 14.535292], [6.754082, 2.002911, 15.766776], [6.823136, 5.012015, 16.670844], [5.234418, 3.02352, 17.701287], [3.647514, 1.008063, 0.042055], [6.819873, 4.022004, 0.992798], [5.237731, 1.998338, 2.023], [5.210434, 5.029724, 2.990345], [6.759251, 3.005244, 3.949432], [4.329445, 2.004377, 13.306865], [5.847194, 0.00134, 12.390874], [5.851162, 3.024418, 11.375088], [4.267081, 1.004601, 10.358849], [2.687131, 9.036522, 9.37918], [5.84919, 2.000992, 8.376852], [4.266559, 0.016642, 7.340419], [4.326927, 3.035779, 6.441149], [5.533032, 1.004369, 5.193473], [7.127377, 9.055738, 14.537868], [8.335697, 7.021599, 15.76535], [8.40756, 0.00134, 16.684863], [6.818316, 8.03803, 17.703275], [5.227356, 6.019192, 0.01468], [8.403247, 9.037752, 1.017071], [6.79141, 7.029262, 1.991794], [6.830394, 0.011969, 3.05871], [8.333856, 8.021035, 3.955238], [5.919057, 7.021599, 13.310387], [7.431618, 5.012015, 12.404893], [7.436437, 8.03803, 11.372462], [5.850719, 6.018614, 10.384078], [4.259145, 4.018363, 9.40062], [7.463344, 7.029262, 8.408737], [5.848003, 5.023269, 7.439378], [5.920897, 8.021035, 6.445293], [7.127377, 5.821026, 5.200265], [8.71171, 4.037196, 14.540445], [0.418909, 2.004377, 15.768872], [0.486537, 5.010755, 16.676392], [8.403592, 3.024418, 17.700649], [6.819098, 1.006563, 0.038495], [0.489208, 4.018363, 0.999911], [8.405564, 2.000992, 2.023679], [8.406751, 5.023269, 2.961153], [0.421426, 3.035779, 3.959382], [7.500672, 2.002911, 13.308961], [9.017463, 0.000168, 12.392364], [9.020336, 3.02352, 11.37445], [7.435656, 1.006563, 10.362036], [5.851507, 9.037752, 9.38346], [9.017023, 1.998338, 8.377531], [7.42436, 0.011969, 7.341821], [7.495503, 3.005244, 6.451099], [8.721722, 1.004369, 5.207058], [0.789501, 9.056602, 14.540429], [1.99772, 7.01973, 15.765724], [2.067678, 7.1e-05, 16.684681], [0.480751, 8.036825, 17.706525], [8.404035, 6.018614, 0.016453], [2.061222, 9.036522, 1.021351], [0.47226, 7.015109, 2.027113], [0.481794, 0.016642, 3.060112], [1.993197, 8.034858, 3.96766], [9.089127, 7.019986, 13.312098], [1.096107, 5.00967, 12.396456], [1.101515, 8.03869, 11.374565], [9.027398, 6.019192, 10.385851], [7.43488, 4.022004, 9.407733], [1.113741, 7.022762, 8.392833], [9.04432, 5.029724, 7.410186], [9.113374, 8.042394, 6.446265], [0.822505, 5.998146, 5.228042]]}}, {"cell": "Σ5(310) tilt boundary with one Sb", "site": "in place of one W, 0.1 Å from site 1, with like sites only 2.57 Å apart, 13 neighbours at 2.61–3.57 Å and the next at 4.05", "energy_from_the_grain_eV": -1.265, "k_mesh": [4, 3, 2], "energy_eV": -1118980.7339486405, "stress_GPa": [[4.7729, 0.0244, -0.2387], [0.0244, 2.9343, 0.219], [-0.2387, 0.219, -0.5836]], "total_site_moment_bohr_magnetons": 0.0, "start_made_by": "relaxation in the learned potential PET-OMat", "start_angstrom": {"symbols": ["W", "W", "W", "W", "W", "W", "W", "W", "W", "W", "W", "W", "W", "W", "W", "W", "W", "W", "W", "W", "W", "W", "W", "W", "W", "W", "W", "W", "W", "W", "W", "W", "W", "W", "W", "W", "W", "W", "W", "W", "W", "W", "W", "W", "W", "W", "W", "W", "W", "W", "W", "W", "W", "W", "W", "W", "W", "W", "W", "W", "W", "W", "W", "W", "W", "W", "W", "W", "W", "W", "W", "W", "W", "W", "W", "W", "W", "W", "W", "W", "W", "W", "W", "W", "W", "W", "W", "W", "W", "W", "W", "Sb", "W", "W", "W", "W", "W", "W", "W", "W", "W", "W", "W", "W", "W", "W", "W", "W"], "cell": [[9.5064, 0.0, 0.0], [0.0, 10.020625, 0.0], [0.0, 0.0, 18.675206]], "positions": [[2.373991, 4.00085, 14.548166], [3.619132, 1.986524, 15.776136], [3.716071, 4.953752, 16.724722], [2.094529, 2.999737, 17.71946], [0.506919, 0.995144, 0.047291], [3.678818, 4.003646, 1.037445], [2.089947, 1.991431, 2.034823], [2.088914, 5.022516, 3.049057], [3.604407, 3.017045, 3.970526], [1.131079, 2.016805, 13.297581], [2.650711, 0.02446, 12.370016], [2.652886, 3.041144, 11.357243], [1.071721, 1.014354, 10.349715], [8.991912, 9.042522, 9.368283], [2.658639, 2.009873, 8.368268], [1.07316, 0.021617, 7.341874], [1.142656, 3.024902, 6.43497], [2.375501, 0.989034, 5.203335], [4.000509, 9.134043, 14.491299], [5.222593, 7.009751, 15.797439], [5.269824, -0.010031, 16.699256], [3.706082, 8.033716, 17.76387], [2.09621, 5.999295, 0.055013], [5.265159, 9.022794, 1.034352], [3.677001, 7.000334, 2.046375], [3.672818, 0.010303, 3.061236], [5.191415, 8.027548, 3.967254], [2.690763, 7.040402, 13.209267], [4.22811, 5.030893, 12.392579], [4.236137, 8.04632, 11.350769], [2.65478, 6.020413, 10.338683], [1.071885, 4.03031, 9.377923], [4.242768, 7.019083, 8.368531], [2.657796, 5.030366, 7.341659], [2.728845, 8.035593, 6.432246], [3.960228, 5.998481, 5.204391], [5.543083, 4.04951, 14.537531], [6.780301, 1.999896, 15.773669], [6.848614, 4.997489, 16.691926], [5.269794, 3.008021, 17.720622], [3.676604, 0.997025, 0.052383], [6.846167, 4.008629, 1.027774], [5.260345, 1.990488, 2.034991], [5.258369, 5.019303, 3.064557], [6.775541, 3.018125, 3.968127], [4.295827, 2.019686, 13.299084], [5.818947, 0.014818, 12.389295], [5.82214, 3.036309, 11.363788], [4.242725, 1.014522, 10.351936], [2.657821, 9.042179, 9.368153], [5.826915, 2.010956, 8.369774], [4.243125, 0.02251, 7.342937], [4.31238, 3.027136, 6.435318], [5.544702, 0.991286, 5.203411], [7.128299, 9.065676, 14.530927], [8.339558, 7.004222, 15.762125], [8.434032, -0.012892, 16.687475], [6.852774, 8.021065, 17.71672], [5.264827, 5.99825, 0.060087], [8.427167, 9.022679, 1.028652], [6.84514, 7.002812, 2.032355], [6.843615, 0.012297, 3.070315], [8.35982, 8.025728, 3.965557], [5.876919, 7.030546, 13.305294], [7.398361, 5.023503, 12.397078], [7.401302, 8.045753, 11.356759], [5.823503, 6.023181, 10.356788], [4.241356, 4.031344, 9.378894], [7.409802, 7.018554, 8.36787], [5.827378, 5.032317, 7.347038], [5.897589, 8.035458, 6.432614], [7.128495, 5.997041, 5.203027], [8.717274, 4.048026, 14.541163], [0.440949, 1.98739, 15.771319], [0.489506, 4.963671, 16.726176], [8.429164, 3.008319, 17.717132], [6.846858, 0.982427, 0.051546], [0.504293, 4.003892, 1.035947], [8.428381, 1.990728, 2.033079], [8.427783, 5.019394, 3.06158], [0.437132, 3.015943, 3.96959], [7.471341, 2.019612, 13.299735], [8.985595, 0.014557, 12.374604], [8.988424, 3.035286, 11.361195], [7.407212, 1.016588, 10.349194], [5.828262, 9.044444, 9.369517], [8.99471, 2.010172, 8.368481], [7.411292, 0.02169, 7.344029], [7.480708, 3.02567, 6.434544], [8.713196, 0.988125, 5.201254], [0.78007, 9.145281, 14.478266], [2.064851, 7.00174, 15.742036], [2.101395, -0.013221, 16.685345], [0.497, 8.025351, 17.730038], [8.431532, 6.001466, 0.052171], [2.088699, 9.020659, 1.030967], [0.503986, 7.002102, 2.039854], [0.504472, 0.010285, 3.058651], [2.020277, 8.025698, 3.968335], [9.024717, 7.039888, 13.277539], [1.058224, 5.021217, 12.390179], [1.065289, 8.045115, 11.343693], [8.990678, 6.021851, 10.350135], [7.409159, 4.031022, 9.379355], [1.072603, 7.017865, 8.366098], [8.994752, 5.031116, 7.345319], [9.065657, 8.034251, 6.430759], [0.791197, 5.994445, 5.203272]]}, "relaxed_by_dft_angstrom": {"symbols": ["W", "W", "W", "W", "W", "W", "W", "W", "W", "W", "W", "W", "W", "W", "W", "W", "W", "W", "W", "W", "W", "W", "W", "W", "W", "W", "W", "W", "W", "W", "W", "W", "W", "W", "W", "W", "W", "W", "W", "W", "W", "W", "W", "W", "W", "W", "W", "W", "W", "W", "W", "W", "W", "W", "W", "W", "W", "W", "W", "W", "W", "W", "W", "W", "W", "W", "W", "W", "W", "W", "W", "W", "W", "W", "W", "W", "W", "W", "W", "W", "W", "W", "W", "W", "W", "W", "W", "W", "W", "W", "W", "Sb", "W", "W", "W", "W", "W", "W", "W", "W", "W", "W", "W", "W", "W", "W", "W", "W"], "cell": [[9.5064, 0.0, 0.0], [0.0, 10.020625, 0.0], [0.0, 0.0, 18.675206]], "positions": [[2.378423, 4.005724, 14.54931], [3.605767, 1.98725, 15.772816], [3.71226, 4.964434, 16.72091], [2.084049, 2.998769, 17.715357], [0.502432, 0.996455, 0.046392], [3.667985, 4.007345, 1.03473], [2.081464, 1.994115, 2.034042], [2.081086, 5.02481, 3.043045], [3.590302, 3.017416, 3.97164], [1.145242, 2.022126, 13.301242], [2.65686, 0.021802, 12.369542], [2.664199, 3.039789, 11.360433], [1.079984, 1.013689, 10.349386], [9.002121, 9.041095, 9.369541], [2.666185, 2.009065, 8.36944], [1.080022, 0.022296, 7.344572], [1.148646, 3.02515, 6.436288], [2.371186, 0.986181, 5.204206], [4.013181, 9.120134, 14.483181], [5.219639, 7.020802, 15.799222], [5.265067, -0.002923, 16.699981], [3.698519, 8.040554, 17.766455], [2.0858, 6.00584, 0.038792], [5.257713, 9.026342, 1.040958], [3.666467, 7.00054, 2.046052], [3.666069, 0.013134, 3.06203], [5.177788, 8.02664, 3.96911], [2.700741, 7.019169, 13.224939], [4.234195, 5.025873, 12.398897], [4.244432, 8.043999, 11.355292], [2.663623, 6.022261, 10.346005], [1.081038, 4.029779, 9.376904], [4.251206, 7.020317, 8.368843], [2.662386, 5.031438, 7.34419], [2.738161, 8.035156, 6.431625], [3.955381, 5.994063, 5.200361], [5.549044, 4.034185, 14.533548], [6.773041, 1.995548, 15.77419], [6.840376, 4.999066, 16.689575], [5.257056, 3.01248, 17.716464], [3.668629, 0.996984, 0.049725], [6.836494, 4.009772, 1.02608], [5.251517, 1.994414, 2.034485], [5.250878, 5.018358, 3.064401], [6.767843, 3.019658, 3.966607], [4.311915, 2.012663, 13.301524], [5.829294, 0.013167, 12.387041], [5.831692, 3.034695, 11.36567], [4.248193, 1.01334, 10.353165], [2.663882, 9.040839, 9.371346], [5.833736, 2.01073, 8.369052], [4.251053, 0.023538, 7.343299], [4.316314, 3.028457, 6.434382], [5.538625, 0.996534, 5.20375], [7.134846, 9.067481, 14.526074], [8.326019, 7.00523, 15.760826], [8.423425, -0.008371, 16.688445], [6.843162, 8.02347, 17.717274], [5.261825, 6.000993, 0.063176], [8.416289, 9.028007, 1.033283], [6.836662, 7.003369, 2.034181], [6.837474, 0.011308, 3.073111], [8.355302, 8.022445, 3.965154], [5.893139, 7.030385, 13.302816], [7.40539, 5.020485, 12.392803], [7.409174, 8.045149, 11.356345], [5.831472, 6.021264, 10.354737], [4.248584, 4.032187, 9.379946], [7.418974, 7.020288, 8.365185], [5.830249, 5.032816, 7.345787], [5.907885, 8.034964, 6.429129], [7.125964, 5.992614, 5.203198], [8.728616, 4.05031, 14.5338], [0.434185, 1.989314, 15.772896], [0.481026, 4.95997, 16.722767], [8.418068, 3.009122, 17.718998], [6.840196, 0.986502, 0.052599], [0.496453, 4.005362, 1.036433], [8.421788, 1.993167, 2.034895], [8.419922, 5.018376, 3.059096], [0.430125, 3.016695, 3.973183], [7.488171, 2.018337, 13.300747], [8.995325, 0.017841, 12.373931], [9.000739, 3.035753, 11.360001], [7.414977, 1.015138, 10.346184], [5.835455, 9.043097, 9.371545], [9.002597, 2.010454, 8.368126], [7.419229, 0.022163, 7.344716], [7.483244, 3.022691, 6.434126], [8.709271, 0.988433, 5.200284], [0.779133, 9.120808, 14.470193], [2.068459, 7.010696, 15.759015], [2.095864, -0.02092, 16.688599], [0.479498, 8.028966, 17.739965], [8.418684, 6.001818, 0.051262], [2.079627, 9.027053, 1.036272], [0.496002, 7.002187, 2.041511], [0.49807, 0.011798, 3.059627], [2.014405, 8.025517, 3.972206], [9.014989, 7.041775, 13.271097], [1.05488, 5.017368, 12.386514], [1.078423, 8.043539, 11.348759], [8.998204, 6.021397, 10.346997], [7.417206, 4.032297, 9.378176], [1.081124, 7.016235, 8.365064], [8.99899, 5.031645, 7.341362], [9.077784, 8.036386, 6.426726], [0.788124, 5.992023, 5.198828]]}}, {"cell": "Σ5(310) tilt boundary with one Sb", "site": "in place of one W, 0.1 Å from site 3, 13 neighbours at 2.73–3.24 Å and the next at 4.03", "energy_from_the_grain_eV": -0.614, "k_mesh": [4, 3, 2], "energy_eV": -1118980.0855464297, "stress_GPa": [[4.7684, -0.0651, 0.1362], [-0.0651, 2.7325, -0.0002], [0.1362, -0.0002, -0.4845]], "total_site_moment_bohr_magnetons": 0.0, "start_made_by": "relaxation in the learned potential PET-OMat", "start_angstrom": {"symbols": ["W", "W", "W", "W", "W", "W", "W", "W", "W", "W", "W", "W", "W", "W", "W", "W", "W", "W", "W", "W", "W", "W", "W", "W", "W", "W", "W", "W", "W", "W", "W", "W", "W", "W", "W", "W", "W", "W", "W", "W", "W", "W", "W", "W", "W", "W", "W", "W", "W", "W", "W", "W", "W", "W", "W", "W", "W", "W", "W", "W", "W", "Sb", "W", "W", "W", "W", "W", "W", "W", "W", "W", "W", "W", "W", "W", "W", "W", "W", "W", "W", "W", "W", "W", "W", "W", "W", "W", "W", "W", "W", "W", "W", "W", "W", "W", "W", "W", "W", "W", "W", "W", "W", "W", "W", "W", "W", "W", "W"], "cell": [[9.5064, 0.0, 0.0], [0.0, 10.020625, 0.0], [0.0, 0.0, 18.675206]], "positions": [[2.373412, 4.041608, 14.534629], [3.597279, 2.007739, 15.765341], [3.66536, 5.013129, 16.678594], [2.082047, 3.025264, 17.703082], [0.498866, 1.004656, 0.031953], [3.664439, 4.020537, 1.012466], [2.085885, 2.005602, 2.021006], [2.086318, 5.023877, 3.04673], [3.603036, 3.015207, 3.965577], [1.148782, 2.005857, 13.301726], [2.665069, 0.00102, 12.392867], [2.666255, 3.026063, 11.368305], [1.081533, 1.005369, 10.362318], [9.004992, 9.034099, 9.38087], [2.662528, 2.004728, 8.383694], [1.083584, 0.018275, 7.355648], [1.151503, 3.026206, 6.435832], [2.384324, 0.980353, 5.205132], [3.95751, 9.049108, 14.537394], [5.182925, 7.018769, 15.768248], [5.249726, 0.002202, 16.673678], [3.664868, 8.036511, 17.706362], [2.079847, 6.022542, 0.029694], [5.231612, 9.018579, 0.999991], [3.659658, 7.005086, 2.018032], [3.656221, 0.008519, 3.047949], [5.119187, 7.971527, 3.980063], [2.733159, 7.015587, 13.300592], [4.250115, 5.011437, 12.392156], [4.251883, 8.035749, 11.366221], [2.667211, 6.016511, 10.362294], [1.081903, 4.024764, 9.384021], [4.251411, 7.016197, 8.373262], [2.657533, 5.032304, 7.364531], [2.7346, 8.030778, 6.431047], [3.951189, 5.972793, 5.20535], [5.542974, 4.040253, 14.534186], [6.768559, 2.004119, 15.773998], [6.834743, 5.011246, 16.67539], [5.248567, 3.028829, 17.694169], [3.661982, 1.004606, 0.033181], [6.833477, 4.033318, 1.008776], [5.228273, 2.029736, 1.998236], [5.254101, 5.017309, 3.052709], [6.783296, 3.0253, 3.947332], [4.318144, 2.004947, 13.302624], [5.83454, 0.001025, 12.391379], [5.836098, 3.026185, 11.36884], [4.252471, 1.004795, 10.362361], [2.665164, 9.030817, 9.387795], [5.833999, 2.005188, 8.38245], [4.245161, 0.019498, 7.360928], [4.305653, 3.026329, 6.444211], [5.511023, 1.013891, 5.296883], [7.126059, 9.052195, 14.535457], [8.350033, 7.019485, 15.767906], [8.419681, 0.002398, 16.673101], [6.833907, 8.036269, 17.705099], [5.247072, 6.008363, 0.031955], [8.430772, 9.023103, 0.998473], [6.825587, 7.004287, 2.020987], [6.859522, 0.050709, 3.145781], [8.378915, 7.971533, 3.978367], [5.902174, 7.016244, 13.302828], [7.417965, 5.012597, 12.39139], [7.420029, 8.036171, 11.366213], [5.836986, 6.016218, 10.360485], [4.25228, 4.024959, 9.385895], [7.421492, 7.01562, 8.372245], [5.830477, 5.028133, 7.354173], [5.903286, 8.027315, 6.43386], [7.128252, 5.966945, 5.196103], [8.71085, 4.041811, 14.534149], [0.429589, 2.0082, 15.76502], [0.497562, 5.013295, 16.678671], [8.420258, 3.030186, 17.692145], [6.832486, 1.004023, 0.036709], [0.499345, 4.023695, 1.009957], [8.452561, 2.046424, 1.99163], [8.427132, 5.027128, 3.047209], [0.445429, 3.027082, 3.95911], [7.486682, 2.005667, 13.303185], [9.002093, 0.001465, 12.391306], [9.003055, 3.026389, 11.368449], [7.4209, 1.005439, 10.357426], [5.836242, 9.032375, 9.38274], [9.001927, 2.007701, 8.379655], [7.420168, 0.017618, 7.349701], [7.481106, 3.028828, 6.439426], [8.791884, 1.030346, 5.276735], [0.787631, 9.051666, 14.537064], [2.011054, 7.016147, 15.757996], [2.081615, -0.001047, 16.680555], [0.496673, 8.036587, 17.705496], [8.417349, 6.010674, 0.031664], [2.077661, 9.032215, 1.01418], [0.49626, 7.00797, 2.01815], [0.505522, 0.018781, 3.056683], [2.010384, 8.025868, 3.961688], [9.070436, 7.016567, 13.302857], [1.08003, 5.012278, 12.391366], [1.081192, 8.036308, 11.366368], [9.004427, 6.016487, 10.359688], [7.420467, 4.023952, 9.383285], [1.082865, 7.016257, 8.373913], [9.001395, 5.028257, 7.350812], [9.073889, 8.030986, 6.429424], [0.797277, 5.986355, 5.201166]]}, "relaxed_by_dft_angstrom": {"symbols": ["W", "W", "W", "W", "W", "W", "W", "W", "W", "W", "W", "W", "W", "W", "W", "W", "W", "W", "W", "W", "W", "W", "W", "W", "W", "W", "W", "W", "W", "W", "W", "W", "W", "W", "W", "W", "W", "W", "W", "W", "W", "W", "W", "W", "W", "W", "W", "W", "W", "W", "W", "W", "W", "W", "W", "W", "W", "W", "W", "W", "W", "Sb", "W", "W", "W", "W", "W", "W", "W", "W", "W", "W", "W", "W", "W", "W", "W", "W", "W", "W", "W", "W", "W", "W", "W", "W", "W", "W", "W", "W", "W", "W", "W", "W", "W", "W", "W", "W", "W", "W", "W", "W", "W", "W", "W", "W", "W", "W"], "cell": [[9.5064, 0.0, 0.0], [0.0, 10.020625, 0.0], [0.0, 0.0, 18.675206]], "positions": [[2.372039, 4.041445, 14.532205], [3.594696, 2.007259, 15.766182], [3.660992, 5.012177, 16.679789], [2.0798, 3.028212, 17.701135], [0.500302, 1.007663, 0.027721], [3.657912, 4.026321, 1.010546], [2.079659, 2.007012, 2.023817], [2.083489, 5.023474, 3.045266], [3.593537, 3.019991, 3.972882], [1.152419, 2.005389, 13.301451], [2.668211, 9.9e-05, 12.393696], [2.667006, 3.023966, 11.370259], [1.083321, 1.004274, 10.361316], [9.003271, 9.034544, 9.377991], [2.665423, 2.004402, 8.381738], [1.078158, 0.019773, 7.352957], [1.158129, 3.025727, 6.436849], [2.380173, 0.982322, 5.205346], [3.957214, 9.043828, 14.537694], [5.177159, 7.013233, 15.76893], [5.246727, 0.003245, 16.671213], [3.65697, 8.0367, 17.699326], [2.079372, 6.025662, 0.028988], [5.222454, 9.017911, 0.988602], [3.660545, 7.004604, 2.024847], [3.668519, 0.013707, 3.049268], [5.138991, 7.977745, 3.985872], [2.735967, 7.014878, 13.302188], [4.252579, 5.008948, 12.393182], [4.253831, 8.03513, 11.366411], [2.665765, 6.014323, 10.364026], [1.083408, 4.022713, 9.383269], [4.249928, 7.012827, 8.378686], [2.662725, 5.029371, 7.359561], [2.732208, 8.028225, 6.435839], [3.952042, 5.988291, 5.205929], [5.542795, 4.039025, 14.532913], [6.763694, 2.001344, 15.772647], [6.830888, 5.01094, 16.675109], [5.247979, 3.030694, 17.693192], [3.6581, 1.008262, 0.030633], [6.832714, 4.039754, 1.009356], [5.216083, 2.041797, 1.992475], [5.255212, 5.018694, 3.054088], [6.795739, 3.025274, 3.941778], [4.321942, 2.003242, 13.304984], [5.836857, -0.001719, 12.392136], [5.837748, 3.023011, 11.370717], [4.253895, 1.003165, 10.361097], [2.665648, 9.031104, 9.387298], [5.835037, 2.00336, 8.38318], [4.243668, 0.016634, 7.35653], [4.30865, 3.0254, 6.447134], [5.521213, 1.013892, 5.300459], [7.127815, 9.051352, 14.529898], [8.342488, 7.019982, 15.765766], [8.414567, 0.002569, 16.670377], [6.829534, 8.034998, 17.701294], [5.24625, 6.013503, 0.034956], [8.443829, 9.020632, 0.986627], [6.824941, 7.016807, 2.021198], [6.870353, 0.0426, 3.125355], [8.395677, 7.967048, 3.982714], [5.905539, 7.016157, 13.306052], [7.421657, 5.011134, 12.393029], [7.422412, 8.034292, 11.366593], [5.837098, 6.014286, 10.363243], [4.252669, 4.021662, 9.386679], [7.424054, 7.012034, 8.376256], [5.832339, 5.027043, 7.361905], [5.888509, 8.013413, 6.450212], [7.133194, 5.962632, 5.205181], [8.708169, 4.041975, 14.534769], [0.423831, 2.007561, 15.765816], [0.492976, 5.013341, 16.679834], [8.416705, 3.030854, 17.688821], [6.833023, 1.004837, 0.042599], [0.500065, 4.027033, 1.007161], [8.448772, 2.05599, 1.984539], [8.423993, 5.030099, 3.045134], [0.440671, 3.026467, 3.966351], [7.49204, 2.004653, 13.302587], [9.005706, -9.8e-05, 12.387888], [9.005076, 3.024285, 11.369053], [7.422394, 1.004266, 10.356646], [5.836724, 9.031827, 9.383691], [9.002798, 2.008008, 8.376711], [7.411376, 0.014531, 7.343678], [7.473281, 3.039127, 6.441539], [8.790494, 1.021411, 5.273857], [0.784948, 9.055296, 14.537787], [2.004618, 7.016031, 15.754364], [2.078338, 0.002485, 16.680743], [0.49677, 8.036713, 17.700546], [8.415499, 6.013191, 0.030806], [2.081199, 9.038326, 1.01813], [0.500655, 7.002659, 2.022788], [0.502318, 0.013519, 3.054757], [2.020376, 8.018197, 3.964064], [9.075775, 7.018824, 13.305534], [1.081957, 5.009977, 12.39196], [1.083069, 8.035274, 11.366476], [9.005728, 6.015476, 10.360857], [7.422714, 4.022289, 9.385374], [1.083713, 7.011891, 8.376848], [9.00233, 5.028451, 7.350958], [9.069477, 8.036083, 6.431891], [0.790566, 5.99021, 5.205403]]}}, {"cell": "clean Σ5(210) tilt boundary", "k_mesh": [4, 5, 2], "energy_eV": -873348.3189772194, "stress_GPa": [[3.3706, -0.0, -0.0], [-0.0, 5.5311, -0.2072], [-0.0, -0.2072, -0.4242]], "total_site_moment_bohr_magnetons": 0.0, "start_made_by": "relaxation in the learned potential PET-OMat", "start_angstrom": {"symbols": ["W", "W", "W", "W", "W", "W", "W", "W", "W", "W", "W", "W", "W", "W", "W", "W", "W", "W", "W", "W", "W", "W", "W", "W", "W", "W", "W", "W", "W", "W", "W", "W", "W", "W", "W", "W", "W", "W", "W", "W", "W", "W", "W", "W", "W", "W", "W", "W", "W", "W", "W", "W", "W", "W", "W", "W", "W", "W", "W", "W", "W", "W", "W", "W", "W", "W", "W", "W", "W", "W", "W", "W", "W", "W", "W", "W", "W", "W", "W", "W", "W", "W", "W", "W"], "cell": [[9.5064, 0.0, 0.0], [0.0, 7.085652, -0.0], [0.0, 3.306638, 20.520443]], "positions": [[3.970209, 3.600212, 15.519647], [0.779628, 8.123897, 16.835357], [2.358479, 5.814654, 17.08991], [0.761426, 3.705088, 18.057112], [2.355851, 8.637612, 18.879548], [0.770476, 6.485884, 19.421484], [2.352271, 4.395196, 20.117152], [0.767871, 5.997324, 0.43363], [2.354876, 3.906635, 1.129298], [0.771451, 1.754907, 1.671234], [2.345826, 6.687431, 2.49367], [0.774079, 4.577866, 3.460872], [2.364028, 2.268622, 3.715425], [8.723409, 6.792307, 5.031135], [2.373225, 8.440734, 14.781387], [0.788469, 6.260238, 14.281491], [2.377151, 4.167662, 13.43645], [0.790632, 9.103131, 12.713477], [2.374877, 6.957608, 12.073892], [0.790309, 4.85036, 11.343354], [2.374733, 2.725587, 10.60598], [0.790333, 7.666932, 9.944802], [2.374709, 5.542159, 9.207428], [0.790477, 3.434911, 8.47689], [2.375032, 1.289388, 7.837305], [0.792751, 6.224857, 7.114332], [2.372869, 4.132281, 6.269291], [0.788825, 1.951785, 5.769395], [7.139009, 3.600212, 15.519647], [3.948428, 8.123897, 16.835357], [5.527279, 5.814654, 17.08991], [3.930226, 3.705088, 18.057112], [5.524651, 8.637612, 18.879548], [3.939276, 6.485884, 19.421484], [5.521071, 4.395196, 20.117152], [3.936671, 5.997324, 0.43363], [5.523676, 3.906635, 1.129298], [3.940251, 1.754907, 1.671234], [5.514626, 6.687431, 2.49367], [3.942879, 4.577866, 3.460872], [5.532828, 2.268622, 3.715425], [2.385809, 6.792307, 5.031135], [5.542025, 8.440734, 14.781387], [3.957269, 6.260238, 14.281491], [5.545951, 4.167662, 13.43645], [3.959432, 9.103131, 12.713477], [5.543677, 6.957608, 12.073892], [3.959109, 4.85036, 11.343354], [5.543533, 2.725587, 10.60598], [3.959133, 7.666932, 9.944802], [5.543509, 5.542159, 9.207428], [3.959277, 3.434911, 8.47689], [5.543832, 1.289388, 7.837305], [3.961551, 6.224857, 7.114332], [5.541669, 4.132281, 6.269291], [3.957625, 1.951785, 5.769395], [0.801409, 3.600212, 15.519647], [7.117228, 8.123897, 16.835357], [8.696079, 5.814654, 17.08991], [7.099026, 3.705088, 18.057112], [8.693451, 8.637612, 18.879548], [7.108076, 6.485884, 19.421484], [8.689871, 4.395196, 20.117152], [7.105471, 5.997324, 0.43363], [8.692476, 3.906635, 1.129298], [7.109051, 1.754907, 1.671234], [8.683426, 6.687431, 2.49367], [7.111679, 4.577866, 3.460872], [8.701628, 2.268622, 3.715425], [5.554609, 6.792307, 5.031135], [8.710825, 8.440734, 14.781387], [7.126069, 6.260238, 14.281491], [8.714751, 4.167662, 13.43645], [7.128232, 9.103131, 12.713477], [8.712477, 6.957608, 12.073892], [7.127909, 4.85036, 11.343354], [8.712333, 2.725587, 10.60598], [7.127933, 7.666932, 9.944802], [8.712309, 5.542159, 9.207428], [7.128077, 3.434911, 8.47689], [8.712632, 1.289388, 7.837305], [7.130351, 6.224857, 7.114332], [8.710469, 4.132281, 6.269291], [7.126425, 1.951785, 5.769395]]}, "relaxed_by_dft_angstrom": {"symbols": ["W", "W", "W", "W", "W", "W", "W", "W", "W", "W", "W", "W", "W", "W", "W", "W", "W", "W", "W", "W", "W", "W", "W", "W", "W", "W", "W", "W", "W", "W", "W", "W", "W", "W", "W", "W", "W", "W", "W", "W", "W", "W", "W", "W", "W", "W", "W", "W", "W", "W", "W", "W", "W", "W", "W", "W", "W", "W", "W", "W", "W", "W", "W", "W", "W", "W", "W", "W", "W", "W", "W", "W", "W", "W", "W", "W", "W", "W", "W", "W", "W", "W", "W", "W"], "cell": [[9.5064, 0.0, 0.0], [0.0, 7.085652, 0.0], [0.0, 3.306638, 20.520443]], "positions": [[3.996915, 3.588903, 15.539296], [0.775267, 8.171619, 16.817255], [2.34788, 5.810677, 17.122332], [0.736823, 3.701571, 18.064305], [2.341086, 8.6205, 18.886133], [0.757346, 6.487982, 19.422564], [2.335511, 4.38627, 20.125752], [0.751111, 6.006249, 0.42503], [2.341746, 3.904537, 1.128218], [0.756686, 1.772019, 1.664649], [2.321223, 6.690948, 2.486477], [0.76348, 4.581842, 3.42845], [2.359667, 2.2209, 3.733527], [8.750115, 6.803617, 5.011486], [2.380183, 8.383916, 14.762069], [0.794782, 6.221426, 14.262288], [2.389247, 4.145923, 13.441897], [0.799712, 9.100869, 12.711982], [2.382005, 6.95183, 12.055969], [0.797826, 4.84338, 11.342468], [2.383155, 2.723658, 10.603787], [0.798755, 7.668861, 9.946995], [2.382226, 5.549139, 9.208314], [0.797605, 3.440689, 8.494813], [2.384112, 1.29165, 7.8388], [0.804847, 6.246596, 7.108885], [2.379182, 4.171093, 6.288494], [0.795783, 2.008603, 5.788713], [7.165715, 3.588903, 15.539296], [3.944067, 8.171619, 16.817255], [5.51668, 5.810677, 17.122332], [3.905623, 3.701571, 18.064305], [5.509886, 8.6205, 18.886133], [3.926146, 6.487982, 19.422564], [5.504311, 4.38627, 20.125752], [3.919911, 6.006249, 0.42503], [5.510546, 3.904537, 1.128218], [3.925486, 1.772019, 1.664649], [5.490023, 6.690948, 2.486477], [3.93228, 4.581842, 3.42845], [5.528467, 2.2209, 3.733527], [2.412515, 6.803617, 5.011486], [5.548983, 8.383916, 14.762069], [3.963582, 6.221426, 14.262288], [5.558047, 4.145923, 13.441897], [3.968512, 9.100869, 12.711982], [5.550805, 6.95183, 12.055969], [3.966626, 4.84338, 11.342468], [5.551955, 2.723658, 10.603787], [3.967555, 7.668861, 9.946995], [5.551026, 5.549139, 9.208314], [3.966405, 3.440689, 8.494813], [5.552912, 1.29165, 7.8388], [3.973647, 6.246596, 7.108885], [5.547982, 4.171093, 6.288494], [3.964583, 2.008603, 5.788713], [0.828115, 3.588903, 15.539296], [7.112867, 8.171619, 16.817255], [8.68548, 5.810677, 17.122332], [7.074423, 3.701571, 18.064305], [8.678686, 8.6205, 18.886133], [7.094946, 6.487982, 19.422564], [8.673111, 4.38627, 20.125752], [7.088711, 6.006249, 0.42503], [8.679346, 3.904537, 1.128218], [7.094286, 1.772019, 1.664649], [8.658823, 6.690948, 2.486477], [7.10108, 4.581842, 3.42845], [8.697267, 2.2209, 3.733527], [5.581315, 6.803617, 5.011486], [8.717783, 8.383916, 14.762069], [7.132382, 6.221426, 14.262288], [8.726847, 4.145923, 13.441897], [7.137312, 9.100869, 12.711982], [8.719605, 6.95183, 12.055969], [7.135426, 4.84338, 11.342468], [8.720755, 2.723658, 10.603787], [7.136355, 7.668861, 9.946995], [8.719826, 5.549139, 9.208314], [7.135205, 3.440689, 8.494813], [8.721712, 1.29165, 7.8388], [7.142447, 6.246596, 7.108885], [8.716782, 4.171093, 6.288494], [7.133383, 2.008603, 5.788713]]}}, {"cell": "Σ5(210) tilt boundary with one Sb", "site": "in place of one W, 0.0 Å from site 1, 12 neighbours at 2.63–3.40 Å and the next at 3.93", "energy_from_the_grain_eV": -2.269, "k_mesh": [4, 5, 2], "energy_eV": -869450.3581294847, "stress_GPa": [[2.646, 0.0235, -0.3408], [0.0235, 4.6132, -0.6847], [-0.3408, -0.6847, -1.9645]], "total_site_moment_bohr_magnetons": 0.0, "start_made_by": "relaxation in the learned potential PET-OMat", "start_angstrom": {"symbols": ["W", "W", "W", "W", "W", "W", "W", "W", "W", "W", "W", "W", "W", "W", "W", "W", "W", "W", "W", "W", "W", "W", "W", "W", "W", "W", "W", "W", "Sb", "W", "W", "W", "W", "W", "W", "W", "W", "W", "W", "W", "W", "W", "W", "W", "W", "W", "W", "W", "W", "W", "W", "W", "W", "W", "W", "W", "W", "W", "W", "W", "W", "W", "W", "W", "W", "W", "W", "W", "W", "W", "W", "W", "W", "W", "W", "W", "W", "W", "W", "W", "W", "W", "W", "W"], "cell": [[9.5064, 0.0, 0.0], [0.0, 7.085652, 0.0], [0.0, 3.306638, 20.520443]], "positions": [[3.846601, 3.583709, 15.529535], [0.768401, 8.201163, 16.819769], [2.358793, 5.824376, 17.125428], [0.746089, 3.737886, 18.07504], [2.354618, 8.659267, 18.887095], [0.772276, 6.528141, 19.436211], [2.352607, 4.4252, 20.135404], [0.76982, 6.041792, 0.433677], [2.356251, 3.942599, 1.143204], [0.777751, 1.810505, 1.685347], [2.344733, 6.727767, 2.489576], [0.775834, 4.621994, 3.452081], [2.365047, 2.255577, 3.745078], [8.727738, 6.815646, 5.01757], [2.376404, 8.329252, 14.751063], [0.781021, 6.190146, 14.269022], [2.381548, 4.109335, 13.395189], [0.795762, 9.065636, 12.696673], [2.376569, 6.914853, 12.048607], [0.794023, 4.81453, 11.327895], [2.377865, 2.688856, 10.592213], [0.794816, 7.63667, 9.933927], [2.376956, 5.522679, 9.192972], [0.79262, 3.415933, 8.490941], [2.378526, 1.266883, 7.834042], [0.796988, 6.220867, 7.094548], [2.375751, 4.15617, 6.29249], [0.792012, 1.993584, 5.791396], [7.149385, 3.619198, 15.622718], [3.961694, 8.201163, 16.819769], [5.505341, 5.8784, 17.203555], [3.943377, 3.737886, 18.07504], [5.523132, 8.657413, 18.898565], [3.940226, 6.528141, 19.436211], [5.518525, 4.422031, 20.167057], [3.935395, 6.041792, 0.433677], [5.52158, 3.941502, 1.151587], [3.931485, 1.810505, 1.685347], [5.506293, 6.728408, 2.4956], [3.941752, 4.621994, 3.452081], [5.529143, 2.255866, 3.748268], [2.396185, 6.817329, 5.012251], [5.535679, 8.345906, 14.734625], [3.970481, 6.190146, 14.269022], [5.534792, 4.103494, 13.426638], [3.96129, 9.065636, 12.696673], [5.543712, 6.91339, 12.037105], [3.959889, 4.81453, 11.327895], [5.543423, 2.692476, 10.591078], [3.960915, 7.63667, 9.933927], [5.546923, 5.521235, 9.201084], [3.960518, 3.415933, 8.490941], [5.547331, 1.266609, 7.834491], [3.966108, 6.220867, 7.094548], [5.544686, 4.156487, 6.2948], [3.960796, 1.993584, 5.791396], [0.94577, 3.583709, 15.529535], [7.118247, 8.114403, 16.813647], [8.718645, 5.8784, 17.203555], [7.097933, 3.715782, 18.226855], [8.692504, 8.657413, 18.898565], [7.109451, 6.536936, 19.473754], [8.693089, 4.422031, 20.167057], [7.105807, 6.03765, 0.459203], [8.697322, 3.941502, 1.151587], [7.107818, 1.807288, 1.698292], [8.689573, 6.728408, 2.4956], [7.111993, 4.615929, 3.465548], [8.707351, 2.255866, 3.748268], [5.571032, 6.815646, 5.01757], [8.723529, 8.345906, 14.734625], [7.128951, 6.211048, 14.195712], [8.734704, 4.103494, 13.426638], [7.131726, 9.058553, 12.685211], [8.715826, 6.91339, 12.037105], [7.130156, 4.800768, 11.328989], [8.718707, 2.692476, 10.591078], [7.131065, 7.639995, 9.942518], [8.713389, 5.521235, 9.201084], [7.129769, 3.413343, 8.490929], [8.716122, 1.266609, 7.834491], [7.134748, 6.222064, 7.101264], [8.713216, 4.156487, 6.2948], [7.129604, 1.995551, 5.789326]]}, "relaxed_by_dft_angstrom": {"symbols": ["W", "W", "W", "W", "W", "W", "W", "W", "W", "W", "W", "W", "W", "W", "W", "W", "W", "W", "W", "W", "W", "W", "W", "W", "W", "W", "W", "W", "Sb", "W", "W", "W", "W", "W", "W", "W", "W", "W", "W", "W", "W", "W", "W", "W", "W", "W", "W", "W", "W", "W", "W", "W", "W", "W", "W", "W", "W", "W", "W", "W", "W", "W", "W", "W", "W", "W", "W", "W", "W", "W", "W", "W", "W", "W", "W", "W", "W", "W", "W", "W", "W", "W", "W", "W"], "cell": [[9.5064, 0.0, 0.0], [0.0, 7.085652, 0.0], [0.0, 3.306638, 20.520443]], "positions": [[3.929872, 3.586066, 15.500188], [0.744595, 8.160862, 16.826421], [2.319584, 5.820683, 17.147976], [0.687074, 3.724114, 18.107042], [2.294396, 8.648609, 18.893504], [0.708219, 6.519029, 19.451116], [2.280859, 4.414385, 20.148808], [0.693447, 6.023417, 0.444118], [2.29317, 3.931392, 1.145842], [0.709224, 1.792591, 1.690852], [2.225478, 6.710027, 2.502368], [0.735824, 4.589207, 3.453509], [2.347957, 2.244473, 3.74301], [8.861955, 6.810565, 5.003988], [2.40191, 8.349417, 14.742966], [0.804347, 6.189762, 14.279771], [2.41825, 4.121201, 13.38087], [0.834861, 9.075734, 12.702838], [2.41061, 6.928172, 12.042475], [0.829936, 4.828269, 11.325483], [2.416142, 2.702722, 10.586148], [0.835547, 7.652876, 9.936025], [2.413806, 5.537105, 9.193192], [0.831072, 3.433418, 8.487911], [2.423216, 1.281663, 7.835851], [0.857472, 6.239727, 7.104775], [2.408333, 4.168405, 6.289739], [0.828031, 2.00322, 5.796372], [7.180936, 3.58713, 15.593207], [3.939587, 8.191503, 16.824557], [5.448087, 5.872818, 17.1962], [3.836271, 3.719921, 18.060026], [5.470569, 8.664326, 18.895558], [3.880498, 6.517336, 19.432723], [5.448282, 4.41712, 20.156391], [3.857651, 6.030107, 0.435955], [5.457787, 3.931486, 1.145851], [3.868199, 1.795424, 1.683488], [5.390238, 6.714207, 2.500119], [3.902881, 4.591162, 3.445562], [5.513315, 2.243504, 3.748206], [2.511059, 6.810618, 5.009137], [5.544398, 8.359722, 14.73179], [3.985558, 6.20244, 14.265898], [5.573711, 4.118217, 13.394933], [3.989757, 9.07221, 12.687698], [5.581896, 6.9242, 12.037825], [3.996843, 4.828189, 11.322172], [5.58483, 2.702748, 10.586109], [4.00135, 7.650468, 9.930084], [5.587427, 5.536564, 9.197785], [4.001746, 3.433347, 8.486458], [5.593578, 1.281506, 7.833923], [4.025872, 6.237694, 7.100974], [5.578963, 4.171241, 6.287635], [3.996302, 2.001679, 5.795341], [1.075975, 3.572805, 15.566711], [7.094811, 8.058903, 16.820456], [8.672161, 5.87304, 17.203612], [7.034998, 3.69912, 18.22164], [8.634461, 8.658441, 18.892965], [7.049045, 6.524805, 19.470192], [8.618928, 4.41359, 20.160942], [7.028133, 6.02733, 0.465959], [8.631782, 3.92813, 1.146505], [7.042211, 1.794653, 1.696926], [8.563719, 6.709826, 2.50354], [7.072311, 4.588612, 3.471014], [8.687399, 2.247223, 3.750373], [5.678815, 6.813474, 5.005714], [8.746772, 8.373291, 14.744384], [7.158736, 6.219801, 14.198584], [8.776615, 4.115611, 13.438444], [7.164107, 9.073445, 12.694672], [8.748809, 6.921168, 12.048482], [7.169967, 4.817914, 11.324441], [8.758155, 2.704672, 10.59485], [7.172371, 7.6539, 9.941638], [8.752355, 5.537691, 9.201442], [7.170601, 3.430351, 8.486029], [8.762024, 1.283249, 7.835536], [7.195071, 6.240727, 7.102375], [8.746881, 4.173817, 6.28593], [7.165528, 2.001902, 5.792625]]}}, {"cell": "Σ5(210) tilt boundary with one Sb", "site": "in place of one W, 0.1 Å from site 4, 12 neighbours at 2.63–3.34 Å and the next at 3.99", "energy_from_the_grain_eV": -2.191, "k_mesh": [4, 5, 2], "energy_eV": -869450.2569519653, "stress_GPa": [[2.7602, -0.0491, -0.4845], [-0.0491, 3.9544, 1.1245], [-0.4845, 1.1245, -2.5429]], "total_site_moment_bohr_magnetons": 0.0, "start_made_by": "relaxation in the learned potential PET-OMat", "start_angstrom": {"symbols": ["W", "W", "W", "Sb", "W", "W", "W", "W", "W", "W", "W", "W", "W", "W", "W", "W", "W", "W", "W", "W", "W", "W", "W", "W", "W", "W", "W", "W", "W", "W", "W", "W", "W", "W", "W", "W", "W", "W", "W", "W", "W", "W", "W", "W", "W", "W", "W", "W", "W", "W", "W", "W", "W", "W", "W", "W", "W", "W", "W", "W", "W", "W", "W", "W", "W", "W", "W", "W", "W", "W", "W", "W", "W", "W", "W", "W", "W", "W", "W", "W", "W", "W", "W", "W"], "cell": [[9.5064, 0.0, 0.0], [0.0, 7.085652, 0.0], [0.0, 3.306638, 20.520443]], "positions": [[3.988585, 3.610027, 15.573043], [0.780646, 8.009442, 16.847132], [2.411547, 5.745158, 16.488929], [0.760332, 3.673892, 18.033365], [2.366735, 8.501419, 18.9393], [0.77185, 6.40336, 19.495129], [2.360779, 4.28262, 20.188681], [0.768206, 5.895399, 0.485902], [2.357473, 3.812073, 1.168986], [0.770217, 1.677744, 1.7129], [2.354308, 6.61907, 2.524248], [0.774392, 4.530886, 3.45215], [2.364303, 2.175067, 3.763477], [8.739518, 6.80148, 5.036791], [2.377194, 8.479114, 14.780662], [0.79135, 6.338714, 14.199], [2.387343, 4.244024, 13.462691], [0.794125, 9.18738, 12.710504], [2.380098, 7.046477, 12.048217], [0.792555, 4.925171, 11.349882], [2.378709, 2.805541, 10.616712], [0.793464, 7.745324, 9.948273], [2.377718, 5.614315, 9.222388], [0.792168, 3.503554, 8.505021], [2.378664, 1.347145, 7.858452], [0.797147, 6.295694, 7.134042], [2.376458, 4.207319, 6.294739], [0.792003, 2.040342, 5.819334], [7.141383, 3.610027, 15.573043], [3.939388, 8.10963, 16.833638], [5.527592, 5.719201, 17.226541], [3.975423, 3.603186, 18.135579], [5.523417, 8.520395, 18.91166], [3.928081, 6.38474, 19.43351], [5.521406, 4.289535, 20.178507], [3.940078, 5.907036, 0.462782], [5.52505, 3.816836, 1.147804], [3.943275, 1.694549, 1.701367], [5.513532, 6.619513, 2.511173], [3.944313, 4.525794, 3.46782], [5.533846, 2.181549, 3.767299], [2.39045, 6.80148, 5.036791], [5.545203, 8.470337, 14.785245], [3.964352, 6.321609, 14.237115], [5.550347, 4.241549, 13.466504], [3.963055, 9.190557, 12.722045], [5.545368, 7.045505, 12.049059], [3.965313, 4.924936, 11.347928], [5.546664, 2.805472, 10.616611], [3.963946, 7.746185, 9.953993], [5.545755, 5.612668, 9.223044], [3.961069, 3.502473, 8.503313], [5.547325, 1.3465, 7.857726], [3.966127, 6.296758, 7.13014], [5.54455, 4.208288, 6.294541], [3.961307, 2.037828, 5.81674], [0.811784, 3.572305, 15.430186], [7.128304, 8.10963, 16.833638], [8.643638, 5.745158, 16.488929], [7.051642, 3.603186, 18.135579], [8.680099, 8.501419, 18.9393], [7.122019, 6.38474, 19.43351], [8.682033, 4.28262, 20.188681], [7.102734, 5.907036, 0.462782], [8.692627, 3.812073, 1.168986], [7.103559, 1.694549, 1.701367], [8.672756, 6.61907, 2.524248], [7.110871, 4.525794, 3.46782], [8.703389, 2.175067, 3.763477], [5.564984, 6.802643, 5.029607], [8.713212, 8.479114, 14.780662], [7.124748, 6.321609, 14.237115], [8.713351, 4.244024, 13.462691], [7.131596, 9.190557, 12.722045], [8.710638, 7.046477, 12.048217], [7.126197, 4.924936, 11.347928], [8.714619, 2.805541, 10.616712], [7.129383, 7.746185, 9.953993], [8.713792, 5.614315, 9.222388], [7.129667, 3.502473, 8.503313], [8.715986, 1.347145, 7.858452], [7.134567, 6.296758, 7.13014], [8.712642, 4.207319, 6.294739], [7.129099, 2.037828, 5.81674]]}, "relaxed_by_dft_angstrom": {"symbols": ["W", "W", "W", "Sb", "W", "W", "W", "W", "W", "W", "W", "W", "W", "W", "W", "W", "W", "W", "W", "W", "W", "W", "W", "W", "W", "W", "W", "W", "W", "W", "W", "W", "W", "W", "W", "W", "W", "W", "W", "W", "W", "W", "W", "W", "W", "W", "W", "W", "W", "W", "W", "W", "W", "W", "W", "W", "W", "W", "W", "W", "W", "W", "W", "W", "W", "W", "W", "W", "W", "W", "W", "W", "W", "W", "W", "W", "W", "W", "W", "W", "W", "W", "W", "W"], "cell": [[9.5064, 0.0, 0.0], [0.0, 7.085652, 0.0], [0.0, 3.306638, 20.520443]], "positions": [[4.038176, 3.606837, 15.563412], [0.772664, 7.92769, 16.860144], [2.446451, 5.704369, 16.384876], [0.735407, 3.649305, 18.04138], [2.332182, 8.47496, 18.94845], [0.727171, 6.382053, 19.544716], [2.315716, 4.270795, 20.208421], [0.714186, 5.890877, 0.484894], [2.307731, 3.787843, 1.182185], [0.718292, 1.649091, 1.739633], [2.259069, 6.597729, 2.528051], [0.742897, 4.504588, 3.452679], [2.348656, 2.170812, 3.774703], [8.840018, 6.814083, 5.018989], [2.382126, 8.530516, 14.784427], [0.805061, 6.37051, 14.198203], [2.39931, 4.259132, 13.449911], [0.813578, 9.196447, 12.70012], [2.399752, 7.060423, 12.050821], [0.818649, 4.942455, 11.342888], [2.40455, 2.818706, 10.612341], [0.822113, 7.759028, 9.941828], [2.405238, 5.629144, 9.215146], [0.820964, 3.518434, 8.501064], [2.412468, 1.360857, 7.857932], [0.848678, 6.309176, 7.12843], [2.40033, 4.221, 6.291471], [0.817512, 2.056234, 5.821499], [7.141065, 3.610283, 15.534407], [3.922912, 8.105698, 16.853256], [5.501735, 5.70201, 17.249273], [3.913186, 3.579643, 18.154639], [5.482315, 8.508694, 18.927413], [3.89112, 6.371784, 19.454889], [5.469332, 4.273021, 20.187146], [3.888865, 5.889659, 0.48383], [5.479174, 3.801616, 1.162872], [3.896481, 1.674089, 1.722209], [5.425553, 6.603394, 2.528459], [3.915319, 4.498405, 3.482798], [5.518053, 2.183694, 3.775686], [2.504557, 6.80735, 5.026899], [5.556198, 8.504192, 14.795129], [3.971316, 6.357808, 14.242756], [5.567236, 4.261266, 13.447502], [3.983207, 9.200042, 12.719904], [5.567752, 7.059482, 12.050307], [3.990288, 4.942972, 11.345421], [5.572768, 2.81895, 10.614394], [3.992607, 7.759334, 9.951579], [5.573639, 5.625564, 9.215522], [3.990077, 3.517854, 8.498666], [5.58236, 1.359712, 7.85946], [4.017459, 6.311464, 7.133555], [5.567003, 4.220386, 6.28915], [3.989672, 2.048843, 5.819227], [0.814242, 3.556402, 15.413618], [7.121319, 8.084151, 16.852709], [8.630376, 5.718205, 16.40707], [6.983873, 3.5682, 18.119715], [8.646902, 8.476035, 18.937342], [7.07793, 6.360833, 19.44263], [8.626685, 4.267458, 20.181012], [7.045713, 5.889216, 0.470244], [8.64695, 3.787969, 1.172761], [7.05483, 1.669711, 1.7132], [8.585587, 6.599978, 2.518352], [7.079473, 4.50114, 3.469349], [8.679611, 2.178624, 3.771919], [5.672822, 6.805854, 5.027525], [8.729892, 8.527501, 14.78848], [7.144962, 6.358316, 14.237314], [8.736968, 4.261079, 13.446139], [7.150006, 9.198508, 12.71617], [8.737971, 7.06099, 12.049763], [7.150717, 4.94317, 11.344364], [8.741862, 2.819482, 10.612087], [7.157662, 7.758559, 9.950589], [8.741878, 5.630089, 9.214552], [7.158227, 3.518609, 8.498501], [8.751032, 1.361827, 7.858705], [7.18792, 6.312673, 7.132863], [8.734049, 4.224886, 6.293227], [7.155787, 2.051689, 5.819554]]}}], "run_times": ["r²SCAN equation of state in the DFT code (1 atoms): 12 s on 16 vCPUs (Intel Xeon).", "vibrations with the learned potential PET-OMat (128 atoms): 84 s on 16 vCPUs (AMD EPYC).", "search for sites, and vibrations, with the learned potential PET-OMat, 4 runs (84 to 128 atoms): 121 to 223 s each on 16 vCPUs (AMD EPYC, Intel Xeon).", "r²SCAN relaxation, 9 runs (84 to 128 atoms): 60 to 1,023 s each on 16 vCPUs (AMD EPYC, Intel Xeon).", "search for the boundary's structure with the learned potential PET-OMat, 3 runs (84 to 108 atoms): 39 to 58 s each on 16 vCPUs (AMD EPYC, Intel Xeon).", "r²SCAN relaxation, 4 runs (96 atoms): 114 to 351 s each on 60 vCPUs (AMD EPYC)."]}